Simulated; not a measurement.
{"series": "On fluorides and fluorinated surfaces, a metal atom takes 2 C₂H₅ in exchange for the surface's halide", "what_changes": "the surface", "about": "These values are gathered from the members' own records, and the series may have further members that aren't given here. A pair of members is compared in the methods that have both. The methods disagree on it if two put it in opposite orders, each by more than any stated margin, and it's otherwise too close to tell if one is within that margin. Signs are counted likewise. A percentage is null where the mean size is within the margin. Agreement between methods doesn't show that they're right.", "quantities": [{"quantity": "the energy to take up the last ligand from its acid, in eV", "methods_and_checks": ["A model of a step in thermal atomic layer etching. Materials and reagents are varied systematically, so this pair needn't be a known or workable etch. Each value is the energy of its equation's right side less the left, so a large positive one is a very unfavourable step. What isn't in square brackets is a gas. Each gas is the one written molecule, though some would condense or form dimers, as those of Al and Ga do strongly. Plane-wave PAW DFT, with no zero-point terms. Learned potentials proposed the structures, r²SCAN+rVV10 converged them, and any other method is a single point on those. RPBE has no dispersion term, so can put a state that dispersion binds, as it does a large adsorbed molecule, far too high. This sort missed our check against the temperatures at which chlorosilanes and TiCl₄ begin to etch fluoride powders, which tests only an order. Over 17 cases, the energy of an atom's whole removal from one flat face in r²SCAN+rVV10 put 28 of 38 like pairs (74%) in the measured order, where the mark was 75% and chance gives 50%. Those cases rest on seven slabs, and no other ligand or sort of surface was tested. With two or more ligands on the atom, one search alone can miss a far lower form. "], "members": [{"member": "BaF₂(111)", "note": "[Ba with 1 C₂H₅] + C₂H₆ → [Ba with 2 C₂H₅] + HF. With 2 C₂H₅, a form with a ligand on a neighbouring atom may lie lower.", "r²SCAN+rVV10": 3.24, "HSE06-D3(BJ)": 3.09, "rev-vdW-DF2": 3.2, "RPBE": 3.51, "ωB97M-V": 3.17}, {"member": "CaF₂(111)", "note": "[Ca with 1 C₂H₅] + C₂H₆ → [Ca with 2 C₂H₅] + HF. With 2 C₂H₅, a form with a ligand on a neighbouring atom may lie lower.", "r²SCAN+rVV10": 3.35, "HSE06-D3(BJ)": 3.19, "rev-vdW-DF2": 3.3, "RPBE": 3.62, "ωB97M-V": 3.29}, {"member": "CdF₂(111)", "note": "One of its states wasn't found as a sound minimum, though it may have one."}, {"member": "GaF₃(01-12) at its fivefold site", "note": "No reliable value was found."}, {"member": "GaF₃(01-12) at its sixfold site", "note": "[Ga with 1 C₂H₅] + C₂H₆ → [Ga with 2 C₂H₅] + HF. With 2 C₂H₅, a ligand is mainly bonded to a neighbouring Ga atom. By a learned potential, the surface with 2 C₂H₅ on its Ga atom and 2 F fewer is metastable by about 1.3 eV.", "r²SCAN+rVV10": 2.1, "HSE06-D3(BJ)": 1.79, "rev-vdW-DF2": 1.72, "ωB97M-V": 1.98}, {"member": "GaF₃(01-12) with one added GaF₃ unit", "note": "[Ga with 1 C₂H₅] + C₂H₆ → [Ga with 2 C₂H₅] + HF. With 2 C₂H₅, the Ga atom has moved 2.1 Å from its site.", "r²SCAN+rVV10": 1.38, "HSE06-D3(BJ)": 1.01, "rev-vdW-DF2": 1.02, "RPBE": 0.87, "ωB97M-V": 1.21}, {"member": "HfF₄(-111)", "note": "[Hf with 1 C₂H₅] + C₂H₆ → [Hf with 2 C₂H₅] + HF. With 2 C₂H₅, a form with a ligand on a neighbouring atom may lie lower. This slab ends otherwise than ZrF₄'s of the same face, with two terminal F on the site for one, so their difference isn't the element's.", "r²SCAN+rVV10": 2.45, "HSE06-D3(BJ)": 2.32, "rev-vdW-DF2": 2.4, "RPBE": 2.63, "ωB97M-V": 2.39}, {"member": "HfF₄(100)", "note": "[Hf with 1 C₂H₅] + C₂H₆ → [Hf with 2 C₂H₅] + HF. With 2 C₂H₅, a form with a ligand on a neighbouring atom may lie lower.", "r²SCAN+rVV10": 2.79, "HSE06-D3(BJ)": 2.7, "rev-vdW-DF2": 2.77, "ωB97M-V": 2.69}, {"member": "HfF₄(100) with one added HfF₄ unit", "note": "[Hf with 1 C₂H₅] + C₂H₆ → [Hf with 2 C₂H₅] + HF. It starts from a rebuilt surface, 0.09 eV below the prepared one in r²SCAN+rVV10, in which the Hf atom has 6 F as neighbours. HSE06-D3(BJ), rev-vdW-DF2 and above all RPBE put the prepared surface below the rebuilt one, which shifts their values wherever only one side is rebuilt. With 2 C₂H₅, a form with a ligand on a neighbouring atom may lie lower.", "r²SCAN+rVV10": 2.37, "HSE06-D3(BJ)": 2.27, "rev-vdW-DF2": 2.34, "RPBE": 2.69, "ωB97M-V": 2.3}, {"member": "InF₃(01-12)", "note": "[In with 1 C₂H₅] + C₂H₆ → [In with 2 C₂H₅] + HF. With 2 C₂H₅, 1 of the surface's own F has gone to a new site, and that state's energy includes this, on which the methods can differ much. With 2 C₂H₅, a ligand is mainly bonded to a neighbouring In atom. By a learned potential, the surface with 2 C₂H₅ on its In atom and 2 F fewer is metastable by about 1.5 eV.", "HSE06-D3(BJ)": 1.7, "rev-vdW-DF2": 1.51, "RPBE": 1.28, "ωB97M-V": 1.97}, {"member": "LaF₃(0001)", "note": "[La with 1 C₂H₅] + C₂H₆ → [La with 2 C₂H₅] + HF.", "r²SCAN+rVV10": 3.1, "HSE06-D3(BJ)": 2.95, "rev-vdW-DF2": 3.03, "RPBE": 3.41, "ωB97M-V": 3.04}, {"member": "MgF₂(110)", "note": "[Mg with 1 C₂H₅] + C₂H₆ → [Mg with 2 C₂H₅] + HF. With 2 C₂H₅, a form with a ligand on a neighbouring atom may lie lower.", "r²SCAN+rVV10": 3.85, "HSE06-D3(BJ)": 3.69, "rev-vdW-DF2": 3.8, "RPBE": 4.19, "ωB97M-V": 3.78}, {"member": "NiF₂(110)", "note": "[Ni with 1 C₂H₅] + C₂H₆ → [Ni with 2 C₂H₅] + HF. rev-vdW-DF2 is less sure here. Its own record lists a doubt.", "r²SCAN+rVV10": 2.47, "HSE06-D3(BJ)": 2.84, "RPBE": 2.37}, {"member": "ScF₃(100) at its fivefold site", "note": "[Sc with 1 C₂H₅] + C₂H₆ → [Sc with 2 C₂H₅] + HF. With 2 C₂H₅, a form with a ligand on a neighbouring atom may lie lower. Its own record lists a doubt.", "r²SCAN+rVV10": 2.72, "HSE06-D3(BJ)": 2.64, "rev-vdW-DF2": 2.66, "RPBE": 3.03, "ωB97M-V": 2.75}, {"member": "SnF₄(001)", "note": "[Sn with 1 C₂H₅] + C₂H₆ → [Sn with 2 C₂H₅] + HF. By a learned potential, the surface with 2 C₂H₅ on its Sn atom and 2 F fewer is metastable by about 1.5 eV.", "r²SCAN+rVV10": 1.91, "HSE06-D3(BJ)": 1.78, "RPBE": 2.32, "ωB97M-V": 1.86}, {"member": "SrF₂(111)", "note": "[Sr with 1 C₂H₅] + C₂H₆ → [Sr with 2 C₂H₅] + HF. With 2 C₂H₅, a form with a ligand on a neighbouring atom may lie lower.", "r²SCAN+rVV10": 3.31, "HSE06-D3(BJ)": 3.15, "rev-vdW-DF2": 3.27, "RPBE": 3.59, "ωB97M-V": 3.24}, {"member": "YF₃(010)", "note": "[Y with 1 C₂H₅] + C₂H₆ → [Y with 2 C₂H₅] + HF. With 2 C₂H₅, a form with a ligand on a neighbouring atom may lie lower.", "r²SCAN+rVV10": 3.04, "HSE06-D3(BJ)": 2.9, "rev-vdW-DF2": 2.97, "RPBE": 3.38, "ωB97M-V": 2.99}, {"member": "ZnF₂(110)", "note": "[Zn with 1 C₂H₅] + C₂H₆ → [Zn with 2 C₂H₅] + HF. With 2 C₂H₅, the Zn atom has moved 2.2 Å from its site, and is already partly removed. With 2 C₂H₅, a ligand is mainly bonded to a neighbouring Zn atom. By a learned potential, the surface with 2 C₂H₅ on its Zn atom and 2 F fewer is metastable by about 1.2 eV.", "r²SCAN+rVV10": 1.92, "HSE06-D3(BJ)": 1.63, "rev-vdW-DF2": 1.44, "RPBE": 1.21, "ωB97M-V": 1.86}, {"member": "amorphous AlF₃", "note": "No reliable value was found."}, {"member": "amorphous AlOF", "note": "No reliable value was found."}, {"member": "amorphous Al₂O₃ with 7.2 F per nm²", "note": "[Al with 1 C₂H₅] + C₂H₆ → [Al with 2 C₂H₅] + HF. With 1 C₂H₅, the Al atom has moved 2.9 Å from its site. With 2 C₂H₅, the Al atom has moved 2.7 Å from its site. By a learned potential, the surface with 2 C₂H₅ on its Al atom and 2 F fewer is metastable by about 0.3 eV. The whole face can rebuild to a lower form. Its own record lists a doubt.", "r²SCAN+rVV10": 2.57, "HSE06-D3(BJ)": 2.38, "RPBE": 2.76, "ωB97M-V": 2.5}, {"member": "amorphous GaF₃", "note": "[Ga with 1 C₂H₅] + C₂H₆ → [Ga with 2 C₂H₅] + HF. With 2 C₂H₅, the Ga atom has moved 3.4 Å from its site, and is already partly removed. By DFT, the surface with 2 C₂H₅ on its Ga atom and 2 F fewer is metastable by about 0.3 eV. Its own record lists a doubt.", "r²SCAN+rVV10": 1.88, "HSE06-D3(BJ)": 1.8, "RPBE": 1.84, "ωB97M-V": 1.79}, {"member": "amorphous HfF₄", "note": "[Hf with 1 C₂H₅] + C₂H₆ → [Hf with 2 C₂H₅] + HF. With 2 C₂H₅, a form with a ligand on a neighbouring atom may lie lower. Its own record lists a doubt.", "r²SCAN+rVV10": 2.49, "HSE06-D3(BJ)": 2.28, "rev-vdW-DF2": 2.36, "ωB97M-V": 2.41}, {"member": "amorphous HfOF₂", "note": "[Hf with 1 C₂H₅] + C₂H₆ → [Hf with 2 C₂H₅] + HF. It starts from a rebuilt surface, 0.24 eV below the prepared one in r²SCAN+rVV10, in which the Hf atom has moved 2.1 Å and has 6 F and 1 O as neighbours. With 1 C₂H₅, 1 of the surface's own F has gone to a new site, and that state's energy includes this, on which the methods can differ much. With 2 C₂H₅, a form with a ligand on a neighbouring atom may lie lower. With 2 C₂H₅, 1 of the surface's own F has gone to a new site, and that state's energy includes this, on which the methods can differ much. Its own record lists a doubt.", "HSE06-D3(BJ)": 2.31, "rev-vdW-DF2": 2.4, "ωB97M-V": 2.37}, {"member": "amorphous HfO₂ with 6.7 F per nm²", "note": "[Hf with 1 C₂H₅] + C₂H₆ → [Hf with 2 C₂H₅] + HF. It starts from a rebuilt surface, 0.21 eV below the prepared one in r²SCAN+rVV10, in which the Hf atom has 5 F and 1 O as neighbours. An O and an F beside that atom have traded sites. With 2 C₂H₅, 1 of the surface's own O has changed site. That state's energy includes this, on which the methods can differ much. By a learned potential, the surface with 2 C₂H₅ on its Hf atom and 2 F fewer is metastable by about 0.5 eV. The whole face can rebuild to a lower form. Its own record lists a doubt.", "r²SCAN+rVV10": 2.87, "HSE06-D3(BJ)": 2.78, "rev-vdW-DF2": 2.8, "RPBE": 3.48, "ωB97M-V": 2.77}, {"member": "amorphous ZrF₄", "note": "[Zr with 1 C₂H₅] + C₂H₆ → [Zr with 2 C₂H₅] + HF. With 2 C₂H₅, a form with a ligand on a neighbouring atom may lie lower. Its own record lists a doubt.", "r²SCAN+rVV10": 2.63, "HSE06-D3(BJ)": 2.46, "rev-vdW-DF2": 2.54, "RPBE": 2.66, "ωB97M-V": 2.55}, {"member": "fluorinated bixbyite In₂O₃(111), with 3.4 F per nm²", "note": "No reliable value was found."}, {"member": "fluorinated monoclinic HfO₂(-111), with 18.3 F per nm²", "note": "[Hf with 1 C₂H₅] + C₂H₆ → [Hf with 2 C₂H₅] + HF. It starts from a rebuilt surface, 1.19 eV below the prepared one in r²SCAN+rVV10, in which the Hf atom has already come out onto the surface, 6.3 Å from its site, and has 6 F as neighbours. An O and an F have also traded sites 8 Å from that atom, which gives 0.2 eV of that gain. With 1 C₂H₅, 1 of the surface's own O has changed site. That state's energy includes this, on which the methods can differ much. With 1 C₂H₅, the Hf atom has moved 6.4 Å from its place in the rebuilt surface. With 2 C₂H₅, a form with a ligand on a neighbouring atom may lie lower. With 2 C₂H₅, 1 of the surface's own O has changed site. That state's energy includes this, on which the methods can differ much. With 2 C₂H₅, the Hf atom has moved 6.4 Å from its place in the rebuilt surface. The whole face can rebuild to a lower form. Its own record lists a doubt.", "r²SCAN+rVV10": 2.34, "HSE06-D3(BJ)": 2.22, "rev-vdW-DF2": 2.31, "RPBE": 2.59, "ωB97M-V": 2.27}, {"member": "fluorinated monoclinic ZrO₂(-111), with 18.0 F per nm²", "note": "[Zr with 1 C₂H₅] + C₂H₆ → [Zr with 2 C₂H₅] + HF. It starts from a rebuilt surface, 0.85 eV below the prepared one in r²SCAN+rVV10, in which the Zr atom has already come out onto the surface, 6.4 Å from its site, and has 6 F as neighbours. An O and an F have also traded sites 8 Å from that atom, which gives 0.2 eV of that gain. With 1 C₂H₅, 1 of the surface's own O has changed site. That state's energy includes this, on which the methods can differ much. With 1 C₂H₅, the Zr atom has moved 6.5 Å from its place in the rebuilt surface. With 2 C₂H₅, a form with a ligand on a neighbouring atom may lie lower. With 2 C₂H₅, 1 of the surface's own O has changed site. That state's energy includes this, on which the methods can differ much. With 2 C₂H₅, the Zr atom has moved 6.5 Å from its place in the rebuilt surface. The whole face can rebuild to a lower form. Its own record lists a doubt.", "r²SCAN+rVV10": 2.34, "HSE06-D3(BJ)": 2.19, "rev-vdW-DF2": 2.3, "RPBE": 2.57, "ωB97M-V": 2.27}, {"member": "fluorinated rutile SnO₂(110), with 9.3 F per nm²", "note": "[Sn with 1 C₂H₅] + C₂H₆ → [Sn with 2 C₂H₅] + HF. With 2 C₂H₅, 2 of the surface's own O have changed site. That state's energy includes this, on which the methods can differ much. With 2 C₂H₅, the Sn atom has moved 2.8 Å from its site, and is already partly removed. By a learned potential, the surface with 2 C₂H₅ on its Sn atom and 2 F fewer is metastable by about 3.0 eV. Its own record lists a doubt.", "r²SCAN+rVV10": 2.96, "HSE06-D3(BJ)": 2.67, "rev-vdW-DF2": 2.4, "RPBE": 1.91}, {"member": "fluorinated wurtzite ZnO(10-10), with 11.9 F per nm²", "note": "[Zn with 1 C₂H₅] + C₂H₆ → [Zn with 2 C₂H₅] + HF. With 1 C₂H₅, 1 of the surface's own O has changed site. That state's energy includes this, on which the methods can differ much. With 1 C₂H₅, the Zn atom has moved 4.5 Å from its site, and is already partly removed. With 2 C₂H₅, 1 of the surface's own O has changed site. That state's energy includes this, on which the methods can differ much. With 2 C₂H₅, the Zn atom has moved 4.3 Å from its site, and is already partly removed. By a learned potential, the surface with 2 C₂H₅ on its Zn atom and 2 F fewer is metastable by about 0.5 eV. The whole face can rebuild to a lower form.", "r²SCAN+rVV10": 1.73, "HSE06-D3(BJ)": 1.52, "RPBE": 1.9}, {"member": "fluorinated α-Al₂O₃(0001), with 10.2 F per nm²", "note": "[Al with 1 C₂H₅] + C₂H₆ → [Al with 2 C₂H₅] + HF. It starts from a rebuilt surface, 0.97 eV below the prepared one in r²SCAN+rVV10, in which the Al atom has moved 5.5 Å and has 3 F and 3 O as neighbours. With 1 C₂H₅, 1 of the surface's own F has gone to a new site, and that state's energy includes this, on which the methods can differ much. With 2 C₂H₅, the Al atom has moved 2.1 Å from its place in the rebuilt surface. By a learned potential, the surface with 2 C₂H₅ on its Al atom and 2 F fewer is metastable by about 1.4 eV. Its own record lists a doubt.", "r²SCAN+rVV10": 3.07, "HSE06-D3(BJ)": 2.87, "rev-vdW-DF2": 2.93, "RPBE": 3.09, "ωB97M-V": 2.97}, {"member": "fluorinated α-Al₂O₃(0001), with 15.3 F per nm²", "note": "[Al with 1 C₂H₅] + C₂H₆ → [Al with 2 C₂H₅] + HF. Its own record lists a doubt.", "r²SCAN+rVV10": 3.58, "HSE06-D3(BJ)": 3.34, "rev-vdW-DF2": 3.43, "RPBE": 3.92, "ωB97M-V": 3.45}, {"member": "fluorinated β-Ga₂O₃(010), with 11.6 F per nm²", "note": "[Ga with 1 C₂H₅] + C₂H₆ → [Ga with 2 C₂H₅] + HF. With 1 C₂H₅, 2 of the surface's own F have gone to new sites, and that state's energy includes this, on which the methods can differ much. With 2 C₂H₅, the Ga atom has moved 4.4 Å from its site, and is already partly removed. By a learned potential, the surface with 2 C₂H₅ on its Ga atom and 2 F fewer is metastable by about 1.4 eV. The whole face can rebuild to a lower form.", "r²SCAN+rVV10": 2.21, "HSE06-D3(BJ)": 1.9, "rev-vdW-DF2": 1.87, "RPBE": 1.64, "ωB97M-V": 2.11}, {"member": "α-AlF₃(01-12) at its fivefold site", "note": "No reliable value was found."}, {"member": "α-AlF₃(01-12) at its sixfold site", "note": "[Al with 1 C₂H₅] + C₂H₆ → [Al with 2 C₂H₅] + HF. By a learned potential, the surface with 2 C₂H₅ on its Al atom and 2 F fewer is metastable by about 1.7 eV.", "r²SCAN+rVV10": 3.62, "HSE06-D3(BJ)": 3.34, "rev-vdW-DF2": 3.37, "RPBE": 3.46, "ωB97M-V": 3.5}, {"member": "α-AlF₃(01-12) with one added AlF₃ unit", "note": "[Al with 1 C₂H₅] + C₂H₆ → [Al with 2 C₂H₅] + HF. With 2 C₂H₅, the Al atom has moved 2.3 Å from its site.", "r²SCAN+rVV10": 2.46, "HSE06-D3(BJ)": 2.29, "rev-vdW-DF2": 2.27, "RPBE": 2.52, "ωB97M-V": 2.36}, {"member": "α-AlF₃(11-20)", "note": "[Al with 1 C₂H₅] + C₂H₆ → [Al with 2 C₂H₅] + HF. By a learned potential, the surface with 2 C₂H₅ on its Al atom and 2 F fewer is metastable by about 1.1 eV.", "r²SCAN+rVV10": 3.47, "HSE06-D3(BJ)": 3.31, "rev-vdW-DF2": 3.28, "RPBE": 3.49, "ωB97M-V": 3.35}, {"member": "β-PbF₂(111)", "note": "[Pb with 1 C₂H₅] + C₂H₆ → [Pb with 2 C₂H₅] + HF. With 1 C₂H₅, 4 of the surface's own F have gone to new sites, and that state's energy includes this, on which the methods can differ much. With 2 C₂H₅, 1 of the surface's own F has gone to a new site, and that state's energy includes this, on which the methods can differ much. By a learned potential, the surface with 2 C₂H₅ on its Pb atom and 2 F fewer is metastable by about 1.8 eV. With a first anionic ligand this site rebuilds locally, which in three cases gained only 0.1 to 0.2 eV in r²SCAN+rVV10. The other methods probably differ mostly over that, and not over the exchange. The vacancy rebuilds likewise. The whole face can rebuild to a lower form. Its own record lists a doubt.", "r²SCAN+rVV10": 2.51, "HSE06-D3(BJ)": 1.96, "rev-vdW-DF2": 2.04, "RPBE": 1.8, "ωB97M-V": 2.43}, {"member": "β-ZrF₄(-111)", "note": "[Zr with 1 C₂H₅] + C₂H₆ → [Zr with 2 C₂H₅] + HF. With 2 C₂H₅, a form with a ligand on a neighbouring atom may lie lower.", "r²SCAN+rVV10": 2.78, "rev-vdW-DF2": 2.69, "RPBE": 2.99, "ωB97M-V": 2.81}, {"member": "β-ZrF₄(100)", "note": "[Zr with 1 C₂H₅] + C₂H₆ → [Zr with 2 C₂H₅] + HF. With 2 C₂H₅, a form with a ligand on a neighbouring atom may lie lower.", "r²SCAN+rVV10": 2.77, "HSE06-D3(BJ)": 2.68, "rev-vdW-DF2": 2.76, "ωB97M-V": 2.71}, {"member": "β-ZrF₄(100) with one added ZrF₄ unit", "note": "[Zr with 1 C₂H₅] + C₂H₆ → [Zr with 2 C₂H₅] + HF. It starts from a rebuilt surface, 0.06 eV below the prepared one in r²SCAN+rVV10, in which the Zr atom has 6 F as neighbours. HSE06-D3(BJ), rev-vdW-DF2 and above all RPBE put the prepared surface below the rebuilt one, which shifts their values wherever only one side is rebuilt. With 2 C₂H₅, a form with a ligand on a neighbouring atom may lie lower.", "r²SCAN+rVV10": 2.31, "HSE06-D3(BJ)": 2.2, "rev-vdW-DF2": 2.28, "RPBE": 2.63, "ωB97M-V": 2.27}]}, {"quantity": "the energy for the atom to leave with its ligands, in eV", "methods_and_checks": ["A model of a step in thermal atomic layer etching. Materials and reagents are varied systematically, so this pair needn't be a known or workable etch. Each value is the energy of its equation's right side less the left, so a large positive one is a very unfavourable step. What isn't in square brackets is a gas. Each gas is the one written molecule, though some would condense or form dimers, as those of Al and Ga do strongly. Plane-wave PAW DFT, with no zero-point terms. Learned potentials proposed the structures, r²SCAN+rVV10 converged them, and any other method is a single point on those. RPBE has no dispersion term, so can put a state that dispersion binds, as it does a large adsorbed molecule, far too high. This sort missed our check against the temperatures at which chlorosilanes and TiCl₄ begin to etch fluoride powders, which tests only an order. Over 17 cases, the energy of an atom's whole removal from one flat face in r²SCAN+rVV10 put 28 of 38 like pairs (74%) in the measured order, where the mark was 75% and chance gives 50%. Those cases rest on seven slabs, and no other ligand or sort of surface was tested. With two or more ligands on the atom, one search alone can miss a far lower form. "], "members": [{"member": "BaF₂(111)", "note": "[Ba with 2 C₂H₅] → [vacancy] + Ba(C₂H₅)₂. With 2 C₂H₅, a form with a ligand on a neighbouring atom may lie lower.", "r²SCAN+rVV10": 5.32, "HSE06-D3(BJ)": 5.34, "rev-vdW-DF2": 4.8, "RPBE": 3.14, "ωB97M-V": 5.67}, {"member": "CaF₂(111)", "note": "[Ca with 2 C₂H₅] → [vacancy] + Ca(C₂H₅)₂. With 2 C₂H₅, a form with a ligand on a neighbouring atom may lie lower.", "r²SCAN+rVV10": 5.66, "HSE06-D3(BJ)": 5.71, "rev-vdW-DF2": 5.03, "RPBE": 3.34, "ωB97M-V": 5.81}, {"member": "CdF₂(111)", "note": "One of its states wasn't found as a sound minimum, though it may have one."}, {"member": "GaF₃(01-12) at its fivefold site", "note": "No reliable value was found."}, {"member": "GaF₃(01-12) at its sixfold site", "note": "[Ga with 2 C₂H₅] → [vacancy] + GaF(C₂H₅)₂. With 2 C₂H₅, a ligand is mainly bonded to a neighbouring Ga atom. By a learned potential, the surface with 2 C₂H₅ on its Ga atom and 2 F fewer is metastable by about 1.3 eV. In r²SCAN+rVV10 the vacancy can heal by 1.0 eV.", "r²SCAN+rVV10": 3.55, "HSE06-D3(BJ)": 3.17, "rev-vdW-DF2": 2.9}, {"member": "GaF₃(01-12) with one added GaF₃ unit", "note": "[Ga with 2 C₂H₅] → [vacancy] + GaF(C₂H₅)₂. With 2 C₂H₅, the Ga atom has moved 2.1 Å from its site.", "r²SCAN+rVV10": 2.84, "HSE06-D3(BJ)": 2.61, "rev-vdW-DF2": 2.4, "RPBE": 1.32, "ωB97M-V": 2.76}, {"member": "HfF₄(-111)", "note": "[Hf with 2 C₂H₅] → [vacancy] + HfF₂(C₂H₅)₂. With 2 C₂H₅, a form with a ligand on a neighbouring atom may lie lower. This slab ends otherwise than ZrF₄'s of the same face, with two terminal F on the site for one, so their difference isn't the element's.", "r²SCAN+rVV10": 3.0, "HSE06-D3(BJ)": 2.87, "rev-vdW-DF2": 2.32, "RPBE": 0.59, "ωB97M-V": 3.04}, {"member": "HfF₄(100)", "note": "[Hf with 2 C₂H₅] → [vacancy] + HfF₂(C₂H₅)₂. With 2 C₂H₅, a form with a ligand on a neighbouring atom may lie lower.", "r²SCAN+rVV10": 3.54, "HSE06-D3(BJ)": 3.07, "rev-vdW-DF2": 2.43, "ωB97M-V": 3.6}, {"member": "HfF₄(100) with one added HfF₄ unit", "note": "[Hf with 2 C₂H₅] → [vacancy] + HfF₂(C₂H₅)₂. It starts from a rebuilt surface, 0.09 eV below the prepared one in r²SCAN+rVV10, in which the Hf atom has 6 F as neighbours. HSE06-D3(BJ), rev-vdW-DF2 and above all RPBE put the prepared surface below the rebuilt one, which shifts their values wherever only one side is rebuilt. With 2 C₂H₅, a form with a ligand on a neighbouring atom may lie lower.", "r²SCAN+rVV10": 2.43, "HSE06-D3(BJ)": 2.0, "rev-vdW-DF2": 1.61, "RPBE": -0.4, "ωB97M-V": 2.46}, {"member": "InF₃(01-12)", "note": "[In with 2 C₂H₅] → [vacancy] + InF(C₂H₅)₂. With 2 C₂H₅, 1 of the surface's own F has gone to a new site, and that state's energy includes this, on which the methods can differ much. With 2 C₂H₅, a ligand is mainly bonded to a neighbouring In atom. By a learned potential, the surface with 2 C₂H₅ on its In atom and 2 F fewer is metastable by about 1.5 eV.", "r²SCAN+rVV10": 2.72, "HSE06-D3(BJ)": 2.54, "rev-vdW-DF2": 2.33, "RPBE": 1.04, "ωB97M-V": 2.56}, {"member": "LaF₃(0001)", "note": "[La with 2 C₂H₅] → [vacancy] + LaF(C₂H₅)₂.", "r²SCAN+rVV10": 5.77, "HSE06-D3(BJ)": 5.44, "rev-vdW-DF2": 4.86, "RPBE": 1.96, "ωB97M-V": 6.06}, {"member": "MgF₂(110)", "note": "[Mg with 2 C₂H₅] → [vacancy] + Mg(C₂H₅)₂. With 2 C₂H₅, a form with a ligand on a neighbouring atom may lie lower. In r²SCAN+rVV10 the vacancy can heal by 1.0 eV.", "r²SCAN+rVV10": 3.35, "HSE06-D3(BJ)": 3.13, "rev-vdW-DF2": 2.49, "RPBE": 0.69, "ωB97M-V": 3.08}, {"member": "NiF₂(110)", "note": "[Ni with 2 C₂H₅] → [vacancy] + Ni(C₂H₅)₂. In r²SCAN+rVV10 the vacancy can heal by 0.9 eV. HSE06-D3(BJ) and rev-vdW-DF2 are less sure here. Its own record lists a doubt.", "r²SCAN+rVV10": 2.6, "HSE06-D3(BJ)": 1.9, "rev-vdW-DF2": 2.18, "RPBE": 0.01}, {"member": "ScF₃(100) at its fivefold site", "note": "[Sc with 2 C₂H₅] → [vacancy] + ScF(C₂H₅)₂. With 2 C₂H₅, a form with a ligand on a neighbouring atom may lie lower. In r²SCAN+rVV10 the vacancy can heal by 0.5 eV. Its own record lists a doubt.", "r²SCAN+rVV10": 4.92, "HSE06-D3(BJ)": 5.15, "rev-vdW-DF2": 4.51, "RPBE": 3.29, "ωB97M-V": 4.92}, {"member": "SnF₄(001)", "note": "[Sn with 2 C₂H₅] → [vacancy] + SnF₂(C₂H₅)₂. By a learned potential, the surface with 2 C₂H₅ on its Sn atom and 2 F fewer is metastable by about 1.5 eV.", "r²SCAN+rVV10": 3.71, "HSE06-D3(BJ)": 3.25, "rev-vdW-DF2": 2.55, "RPBE": 0.01, "ωB97M-V": 3.46}, {"member": "SrF₂(111)", "note": "[Sr with 2 C₂H₅] → [vacancy] + Sr(C₂H₅)₂. With 2 C₂H₅, a form with a ligand on a neighbouring atom may lie lower.", "r²SCAN+rVV10": 5.97, "HSE06-D3(BJ)": 5.97, "rev-vdW-DF2": 5.35, "RPBE": 3.68, "ωB97M-V": 6.15}, {"member": "YF₃(010)", "note": "[Y with 2 C₂H₅] → [vacancy] + YF(C₂H₅)₂. With 2 C₂H₅, a form with a ligand on a neighbouring atom may lie lower.", "r²SCAN+rVV10": 6.04, "HSE06-D3(BJ)": 5.56, "rev-vdW-DF2": 5.13, "RPBE": 2.42, "ωB97M-V": 6.22}, {"member": "ZnF₂(110)", "note": "[Zn with 2 C₂H₅] → [vacancy] + Zn(C₂H₅)₂. With 2 C₂H₅, the Zn atom has moved 2.2 Å from its site, and is already partly removed. With 2 C₂H₅, a ligand is mainly bonded to a neighbouring Zn atom. By a learned potential, the surface with 2 C₂H₅ on its Zn atom and 2 F fewer is metastable by about 1.2 eV. In r²SCAN+rVV10 the vacancy can heal by 0.7 eV.", "r²SCAN+rVV10": 2.01, "HSE06-D3(BJ)": 1.74, "rev-vdW-DF2": 1.56, "RPBE": 0.15, "ωB97M-V": 1.81}, {"member": "amorphous AlF₃", "note": "No reliable value was found."}, {"member": "amorphous AlOF", "note": "No reliable value was found."}, {"member": "amorphous Al₂O₃ with 7.2 F per nm²", "note": "[Al with 2 C₂H₅] → [vacancy] + AlF(C₂H₅)₂. With 2 C₂H₅, the Al atom has moved 2.7 Å from its site. By a learned potential, the surface with 2 C₂H₅ on its Al atom and 2 F fewer is metastable by about 0.3 eV. The whole face can rebuild to a lower form. Its own record lists a doubt.", "r²SCAN+rVV10": 2.9, "HSE06-D3(BJ)": 2.87, "rev-vdW-DF2": 2.47, "RPBE": 1.24, "ωB97M-V": 2.89}, {"member": "amorphous GaF₃", "note": "[Ga with 2 C₂H₅] → [vacancy] + GaF(C₂H₅)₂. With 2 C₂H₅, the Ga atom has moved 3.4 Å from its site, and is already partly removed. By DFT, the surface with 2 C₂H₅ on its Ga atom and 2 F fewer is metastable by about 0.3 eV. In r²SCAN+rVV10 the vacancy can heal by 0.1 eV. Its own record lists a doubt.", "r²SCAN+rVV10": 2.6, "HSE06-D3(BJ)": 2.3, "rev-vdW-DF2": 2.19, "RPBE": 1.15, "ωB97M-V": 2.54}, {"member": "amorphous HfF₄", "note": "[Hf with 2 C₂H₅] → [vacancy] + HfF₂(C₂H₅)₂. With 2 C₂H₅, a form with a ligand on a neighbouring atom may lie lower. Its own record lists a doubt.", "r²SCAN+rVV10": 3.12, "HSE06-D3(BJ)": 2.91, "rev-vdW-DF2": 2.33, "ωB97M-V": 3.18}, {"member": "amorphous HfOF₂", "note": "[Hf with 2 C₂H₅] → [vacancy] + HfF₂(C₂H₅)₂. It starts from a rebuilt surface, 0.24 eV below the prepared one in r²SCAN+rVV10, in which the Hf atom has moved 2.1 Å and has 6 F and 1 O as neighbours. With 2 C₂H₅, a form with a ligand on a neighbouring atom may lie lower. With 2 C₂H₅, 1 of the surface's own F has gone to a new site, and that state's energy includes this, on which the methods can differ much. Its own record lists a doubt.", "r²SCAN+rVV10": 3.21, "HSE06-D3(BJ)": 2.77, "rev-vdW-DF2": 2.31, "RPBE": -0.16, "ωB97M-V": 3.31}, {"member": "amorphous HfO₂ with 6.7 F per nm²", "note": "[Hf with 2 C₂H₅] → [vacancy] + HfF₂(C₂H₅)₂. It starts from a rebuilt surface, 0.21 eV below the prepared one in r²SCAN+rVV10, in which the Hf atom has 5 F and 1 O as neighbours. An O and an F beside that atom have traded sites. With 2 C₂H₅, 1 of the surface's own O has changed site. That state's energy includes this, on which the methods can differ much. Around the vacancy, 1 of the surface's own O has changed site. That state's energy includes this, on which the methods can differ much. By a learned potential, the surface with 2 C₂H₅ on its Hf atom and 2 F fewer is metastable by about 0.5 eV. The whole face can rebuild to a lower form. Its own record lists a doubt.", "r²SCAN+rVV10": 4.1, "HSE06-D3(BJ)": 3.85, "rev-vdW-DF2": 3.2, "RPBE": 0.83, "ωB97M-V": 4.3}, {"member": "amorphous ZrF₄", "note": "[Zr with 2 C₂H₅] → [vacancy] + ZrF₂(C₂H₅)₂. With 2 C₂H₅, a form with a ligand on a neighbouring atom may lie lower. Its own record lists a doubt.", "r²SCAN+rVV10": 2.99, "HSE06-D3(BJ)": 2.95, "rev-vdW-DF2": 2.51, "ωB97M-V": 3.01}, {"member": "fluorinated bixbyite In₂O₃(111), with 3.4 F per nm²", "note": "No reliable value was found."}, {"member": "fluorinated monoclinic HfO₂(-111), with 18.3 F per nm²", "note": "[Hf with 2 C₂H₅] → [vacancy] + HfF₂(C₂H₅)₂. It starts from a rebuilt surface, 1.19 eV below the prepared one in r²SCAN+rVV10, in which the Hf atom has already come out onto the surface, 6.3 Å from its site, and has 6 F as neighbours. An O and an F have also traded sites 8 Å from that atom, which gives 0.2 eV of that gain. With 2 C₂H₅, a form with a ligand on a neighbouring atom may lie lower. With 2 C₂H₅, 1 of the surface's own O has changed site. That state's energy includes this, on which the methods can differ much. With 2 C₂H₅, the Hf atom has moved 6.4 Å from its place in the rebuilt surface. The whole face can rebuild to a lower form. Its own record lists a doubt.", "r²SCAN+rVV10": 2.95, "HSE06-D3(BJ)": 2.62, "rev-vdW-DF2": 2.03, "ωB97M-V": 3.05}, {"member": "fluorinated monoclinic ZrO₂(-111), with 18.0 F per nm²", "note": "[Zr with 2 C₂H₅] → [vacancy] + ZrF₂(C₂H₅)₂. It starts from a rebuilt surface, 0.85 eV below the prepared one in r²SCAN+rVV10, in which the Zr atom has already come out onto the surface, 6.4 Å from its site, and has 6 F as neighbours. An O and an F have also traded sites 8 Å from that atom, which gives 0.2 eV of that gain. With 2 C₂H₅, a form with a ligand on a neighbouring atom may lie lower. With 2 C₂H₅, 1 of the surface's own O has changed site. That state's energy includes this, on which the methods can differ much. With 2 C₂H₅, the Zr atom has moved 6.5 Å from its place in the rebuilt surface. The whole face can rebuild to a lower form. Its own record lists a doubt.", "r²SCAN+rVV10": 3.1, "HSE06-D3(BJ)": 2.93, "rev-vdW-DF2": 2.35, "RPBE": 0.09, "ωB97M-V": 3.24}, {"member": "fluorinated rutile SnO₂(110), with 9.3 F per nm²", "note": "[Sn with 2 C₂H₅] → [vacancy] + SnF₂(C₂H₅)₂. With 2 C₂H₅, 2 of the surface's own O have changed site. That state's energy includes this, on which the methods can differ much. With 2 C₂H₅, the Sn atom has moved 2.8 Å from its site, and is already partly removed. By a learned potential, the surface with 2 C₂H₅ on its Sn atom and 2 F fewer is metastable by about 3.0 eV. Its own record lists a doubt.", "r²SCAN+rVV10": 3.62, "HSE06-D3(BJ)": 3.61, "rev-vdW-DF2": 2.92, "RPBE": 1.18, "ωB97M-V": 3.7}, {"member": "fluorinated wurtzite ZnO(10-10), with 11.9 F per nm²", "note": "[Zn with 2 C₂H₅] → [vacancy] + Zn(C₂H₅)₂. With 2 C₂H₅, 1 of the surface's own O has changed site. That state's energy includes this, on which the methods can differ much. With 2 C₂H₅, the Zn atom has moved 4.3 Å from its site, and is already partly removed. Around the vacancy, 1 of the surface's own O has changed site. That state's energy includes this, on which the methods can differ much. By a learned potential, the surface with 2 C₂H₅ on its Zn atom and 2 F fewer is metastable by about 0.5 eV. The whole face can rebuild to a lower form.", "r²SCAN+rVV10": 1.74, "HSE06-D3(BJ)": 1.64, "rev-vdW-DF2": 1.29, "RPBE": 0.25}, {"member": "fluorinated α-Al₂O₃(0001), with 10.2 F per nm²", "note": "[Al with 2 C₂H₅] → [vacancy] + AlF(C₂H₅)₂. It starts from a rebuilt surface, 0.97 eV below the prepared one in r²SCAN+rVV10, in which the Al atom has moved 5.5 Å and has 3 F and 3 O as neighbours. With 2 C₂H₅, the Al atom has moved 2.1 Å from its place in the rebuilt surface. By a learned potential, the surface with 2 C₂H₅ on its Al atom and 2 F fewer is metastable by about 1.4 eV. Its own record lists a doubt.", "r²SCAN+rVV10": 3.19, "HSE06-D3(BJ)": 3.24, "rev-vdW-DF2": 2.8, "RPBE": 1.58, "ωB97M-V": 3.1}, {"member": "fluorinated α-Al₂O₃(0001), with 15.3 F per nm²", "note": "[Al with 2 C₂H₅] → [vacancy] + AlF(C₂H₅)₂. Its own record lists a doubt.", "r²SCAN+rVV10": 2.01, "HSE06-D3(BJ)": 1.97, "rev-vdW-DF2": 1.28, "RPBE": -1.13, "ωB97M-V": 1.96}, {"member": "fluorinated β-Ga₂O₃(010), with 11.6 F per nm²", "note": "[Ga with 2 C₂H₅] → [vacancy] + GaF(C₂H₅)₂. With 2 C₂H₅, the Ga atom has moved 4.4 Å from its site, and is already partly removed. By a learned potential, the surface with 2 C₂H₅ on its Ga atom and 2 F fewer is metastable by about 1.4 eV. In r²SCAN+rVV10 the vacancy can heal by 1.2 eV. The whole face can rebuild to a lower form.", "r²SCAN+rVV10": 3.47, "HSE06-D3(BJ)": 3.32, "rev-vdW-DF2": 2.96, "RPBE": 1.57, "ωB97M-V": 3.42}, {"member": "α-AlF₃(01-12) at its fivefold site", "note": "No reliable value was found."}, {"member": "α-AlF₃(01-12) at its sixfold site", "note": "[Al with 2 C₂H₅] → [vacancy] + AlF(C₂H₅)₂. By a learned potential, the surface with 2 C₂H₅ on its Al atom and 2 F fewer is metastable by about 1.7 eV. In r²SCAN+rVV10 the vacancy can heal by 0.8 eV.", "r²SCAN+rVV10": 4.08, "HSE06-D3(BJ)": 3.74, "rev-vdW-DF2": 3.28, "RPBE": 1.32, "ωB97M-V": 3.92}, {"member": "α-AlF₃(01-12) with one added AlF₃ unit", "note": "[Al with 2 C₂H₅] → [vacancy] + AlF(C₂H₅)₂. With 2 C₂H₅, the Al atom has moved 2.3 Å from its site.", "r²SCAN+rVV10": 3.11, "HSE06-D3(BJ)": 2.85, "rev-vdW-DF2": 2.59, "RPBE": 1.24, "ωB97M-V": 2.99}, {"member": "α-AlF₃(11-20)", "note": "[Al with 2 C₂H₅] → [vacancy] + AlF(C₂H₅)₂. By a learned potential, the surface with 2 C₂H₅ on its Al atom and 2 F fewer is metastable by about 1.1 eV. In r²SCAN+rVV10 the vacancy can heal by 0.9 eV.", "r²SCAN+rVV10": 2.93, "HSE06-D3(BJ)": 2.61, "rev-vdW-DF2": 2.29, "RPBE": 0.49, "ωB97M-V": 2.8}, {"member": "β-PbF₂(111)", "note": "[Pb with 2 C₂H₅] → [vacancy] + Pb(C₂H₅)₂. With 2 C₂H₅, 1 of the surface's own F has gone to a new site, and that state's energy includes this, on which the methods can differ much. By a learned potential, the surface with 2 C₂H₅ on its Pb atom and 2 F fewer is metastable by about 1.8 eV. With a first anionic ligand this site rebuilds locally, which in three cases gained only 0.1 to 0.2 eV in r²SCAN+rVV10. The other methods probably differ mostly over that, and not over the exchange. The vacancy rebuilds likewise. The whole face can rebuild to a lower form. Its own record lists a doubt.", "HSE06-D3(BJ)": 1.56, "rev-vdW-DF2": 1.35, "RPBE": 0.18, "ωB97M-V": 1.24}, {"member": "β-ZrF₄(-111)", "note": "[Zr with 2 C₂H₅] → [vacancy] + ZrF₂(C₂H₅)₂. With 2 C₂H₅, a form with a ligand on a neighbouring atom may lie lower.", "r²SCAN+rVV10": 2.57, "HSE06-D3(BJ)": 2.4, "rev-vdW-DF2": 1.88, "RPBE": -0.01, "ωB97M-V": 2.5}, {"member": "β-ZrF₄(100)", "note": "[Zr with 2 C₂H₅] → [vacancy] + ZrF₂(C₂H₅)₂. With 2 C₂H₅, a form with a ligand on a neighbouring atom may lie lower.", "r²SCAN+rVV10": 3.53, "HSE06-D3(BJ)": 3.2, "rev-vdW-DF2": 2.56, "RPBE": -0.16, "ωB97M-V": 3.61}, {"member": "β-ZrF₄(100) with one added ZrF₄ unit", "note": "[Zr with 2 C₂H₅] → [vacancy] + ZrF₂(C₂H₅)₂. It starts from a rebuilt surface, 0.06 eV below the prepared one in r²SCAN+rVV10, in which the Zr atom has 6 F as neighbours. HSE06-D3(BJ), rev-vdW-DF2 and above all RPBE put the prepared surface below the rebuilt one, which shifts their values wherever only one side is rebuilt. With 2 C₂H₅, a form with a ligand on a neighbouring atom may lie lower.", "r²SCAN+rVV10": 2.62, "HSE06-D3(BJ)": 2.27, "rev-vdW-DF2": 1.89, "RPBE": -0.06, "ωB97M-V": 2.62}]}, {"quantity": "the energy of the whole removal from this site, in eV", "methods_and_checks": ["A model of a step in thermal atomic layer etching. Materials and reagents are varied systematically, so this pair needn't be a known or workable etch. Each value is the energy of its equation's right side less the left, so a large positive one is a very unfavourable step. What isn't in square brackets is a gas. Each gas is the one written molecule, though some would condense or form dimers, as those of Al and Ga do strongly. Plane-wave PAW DFT, with no zero-point terms. Learned potentials proposed the structures, r²SCAN+rVV10 converged them, and any other method is a single point on those. RPBE has no dispersion term, so can put a state that dispersion binds, as it does a large adsorbed molecule, far too high. This sort missed our check against the temperatures at which chlorosilanes and TiCl₄ begin to etch fluoride powders, which tests only an order. Over 17 cases, the energy of an atom's whole removal from one flat face in r²SCAN+rVV10 put 28 of 38 like pairs (74%) in the measured order, where the mark was 75% and chance gives 50%. Those cases rest on seven slabs, and no other ligand or sort of surface was tested. With two or more ligands on the atom, one search alone can miss a far lower form. "], "members": [{"member": "BaF₂(111)", "note": "[surface] + 2 C₂H₆ → [vacancy] + Ba(C₂H₅)₂ + 2 HF.", "r²SCAN+rVV10": 11.82, "HSE06-D3(BJ)": 11.53, "rev-vdW-DF2": 11.22, "RPBE": 10.13, "ωB97M-V": 12.03}, {"member": "CaF₂(111)", "note": "[surface] + 2 C₂H₆ → [vacancy] + Ca(C₂H₅)₂ + 2 HF.", "r²SCAN+rVV10": 12.35, "HSE06-D3(BJ)": 12.09, "rev-vdW-DF2": 11.62, "RPBE": 10.51, "ωB97M-V": 12.39}, {"member": "CdF₂(111)", "note": "[surface] + 2 C₂H₆ → [vacancy] + Cd(C₂H₅)₂ + 2 HF.", "r²SCAN+rVV10": 6.5, "HSE06-D3(BJ)": 5.69, "rev-vdW-DF2": 5.34, "RPBE": 4.11, "ωB97M-V": 6.36}, {"member": "GaF₃(01-12) at its fivefold site", "note": "[surface] + 2 C₂H₆ → [vacancy] + GaF(C₂H₅)₂ + 2 HF. In r²SCAN+rVV10 the vacancy can heal by 1.1 eV.", "r²SCAN+rVV10": 6.51, "HSE06-D3(BJ)": 5.78, "rev-vdW-DF2": 5.32, "RPBE": 3.98, "ωB97M-V": 6.17}, {"member": "GaF₃(01-12) at its sixfold site", "note": "[surface] + 2 C₂H₆ → [vacancy] + GaF(C₂H₅)₂ + 2 HF. In r²SCAN+rVV10 the vacancy can heal by 1.0 eV.", "r²SCAN+rVV10": 6.42, "HSE06-D3(BJ)": 5.66, "rev-vdW-DF2": 5.21, "RPBE": 3.75, "ωB97M-V": 6.01}, {"member": "GaF₃(01-12) with one added GaF₃ unit", "note": "[surface] + 2 C₂H₆ → [vacancy] + GaF(C₂H₅)₂ + 2 HF.", "r²SCAN+rVV10": 4.75, "rev-vdW-DF2": 3.74, "RPBE": 2.64, "ωB97M-V": 4.43}, {"member": "HfF₄(-111)", "note": "[surface] + 2 C₂H₆ → [vacancy] + HfF₂(C₂H₅)₂ + 2 HF. This slab ends otherwise than ZrF₄'s of the same face, with two terminal F on the site for one, so their difference isn't the element's.", "r²SCAN+rVV10": 7.81, "HSE06-D3(BJ)": 7.42, "rev-vdW-DF2": 7.06, "RPBE": 5.99, "ωB97M-V": 7.69}, {"member": "HfF₄(100)", "note": "[surface] + 2 C₂H₆ → [vacancy] + HfF₂(C₂H₅)₂ + 2 HF.", "r²SCAN+rVV10": 8.5, "HSE06-D3(BJ)": 7.85, "rev-vdW-DF2": 7.41, "RPBE": 5.63, "ωB97M-V": 8.43}, {"member": "HfF₄(100) with one added HfF₄ unit", "note": "[surface] + 2 C₂H₆ → [vacancy] + HfF₂(C₂H₅)₂ + 2 HF. It starts from a rebuilt surface, 0.09 eV below the prepared one in r²SCAN+rVV10, in which the Hf atom has 6 F as neighbours. HSE06-D3(BJ), rev-vdW-DF2 and above all RPBE put the prepared surface below the rebuilt one, which shifts their values wherever only one side is rebuilt.", "r²SCAN+rVV10": 7.07, "HSE06-D3(BJ)": 6.23, "rev-vdW-DF2": 5.98, "ωB97M-V": 7.01}, {"member": "InF₃(01-12)", "note": "[surface] + 2 C₂H₆ → [vacancy] + InF(C₂H₅)₂ + 2 HF.", "r²SCAN+rVV10": 6.3, "HSE06-D3(BJ)": 5.63, "rev-vdW-DF2": 5.13, "RPBE": 3.97, "ωB97M-V": 6.01}, {"member": "LaF₃(0001)", "note": "[surface] + 2 C₂H₆ → [vacancy] + LaF(C₂H₅)₂ + 2 HF.", "r²SCAN+rVV10": 11.87, "HSE06-D3(BJ)": 11.24, "rev-vdW-DF2": 10.83, "RPBE": 8.67, "ωB97M-V": 12.07}, {"member": "MgF₂(110)", "note": "[surface] + 2 C₂H₆ → [vacancy] + Mg(C₂H₅)₂ + 2 HF. In r²SCAN+rVV10 the vacancy can heal by 1.0 eV.", "r²SCAN+rVV10": 10.83, "HSE06-D3(BJ)": 10.3, "rev-vdW-DF2": 9.86, "RPBE": 8.76, "ωB97M-V": 10.43}, {"member": "NiF₂(110)", "note": "[surface] + 2 C₂H₆ → [vacancy] + Ni(C₂H₅)₂ + 2 HF. The Ni ion's spin changes, on which methods differ much. In r²SCAN+rVV10 the vacancy can heal by 0.9 eV. HSE06-D3(BJ) and rev-vdW-DF2 are less sure here. Its own record lists a doubt.", "r²SCAN+rVV10": 7.33, "HSE06-D3(BJ)": 7.23, "rev-vdW-DF2": 5.22, "RPBE": 4.35, "ωB97M-V": 7.79}, {"member": "ScF₃(100) at its fivefold site", "note": "[surface] + 2 C₂H₆ → [vacancy] + ScF(C₂H₅)₂ + 2 HF. In r²SCAN+rVV10 the vacancy can heal by 0.5 eV. Its own record lists a doubt.", "r²SCAN+rVV10": 10.29, "HSE06-D3(BJ)": 10.63, "rev-vdW-DF2": 9.95, "RPBE": 9.87, "ωB97M-V": 10.33}, {"member": "SnF₄(001)", "note": "[surface] + 2 C₂H₆ → [vacancy] + SnF₂(C₂H₅)₂ + 2 HF.", "r²SCAN+rVV10": 5.64, "HSE06-D3(BJ)": 4.86, "rev-vdW-DF2": 4.17, "RPBE": 2.56, "ωB97M-V": 5.22}, {"member": "SrF₂(111)", "note": "[surface] + 2 C₂H₆ → [vacancy] + Sr(C₂H₅)₂ + 2 HF.", "r²SCAN+rVV10": 12.59, "HSE06-D3(BJ)": 12.28, "rev-vdW-DF2": 11.89, "RPBE": 10.81, "ωB97M-V": 12.64}, {"member": "YF₃(010)", "note": "[surface] + 2 C₂H₆ → [vacancy] + YF(C₂H₅)₂ + 2 HF.", "r²SCAN+rVV10": 11.98, "HSE06-D3(BJ)": 11.22, "rev-vdW-DF2": 10.93, "RPBE": 8.96, "ωB97M-V": 12.09}, {"member": "ZnF₂(110)", "note": "[surface] + 2 C₂H₆ → [vacancy] + Zn(C₂H₅)₂ + 2 HF. In r²SCAN+rVV10 the vacancy can heal by 0.7 eV.", "r²SCAN+rVV10": 6.06, "HSE06-D3(BJ)": 5.46, "rev-vdW-DF2": 4.99, "RPBE": 3.78, "ωB97M-V": 5.82}, {"member": "amorphous AlF₃", "note": "[surface] + 2 C₂H₆ → [vacancy] + AlF(C₂H₅)₂ + 2 HF. Its own record lists a doubt.", "r²SCAN+rVV10": 8.4, "HSE06-D3(BJ)": 7.67, "rev-vdW-DF2": 7.5, "RPBE": 6.22, "ωB97M-V": 8.08}, {"member": "amorphous AlOF", "note": "[surface] + 2 C₂H₆ → [vacancy] + AlF(C₂H₅)₂ + 2 HF. It starts from a rebuilt surface, 0.21 eV below the prepared one in r²SCAN+rVV10, in which the Al atom has 4 F and 2 O as neighbours. An O and an F have also traded sites about 5 Å from that atom, which gives 0.05 eV of that gain. Around the vacancy, 1 of the surface's own O has changed site. That state's energy includes this, on which the methods can differ much. In r²SCAN+rVV10 the vacancy can heal by 0.8 eV. Its own record lists a doubt.", "r²SCAN+rVV10": 9.58, "HSE06-D3(BJ)": 8.98, "rev-vdW-DF2": 8.4, "RPBE": 6.59, "ωB97M-V": 9.29}, {"member": "amorphous Al₂O₃ with 7.2 F per nm²", "note": "[surface] + 2 C₂H₆ → [vacancy] + AlF(C₂H₅)₂ + 2 HF. The whole face can rebuild to a lower form. Its own record lists a doubt.", "r²SCAN+rVV10": 7.33, "HSE06-D3(BJ)": 6.96, "rev-vdW-DF2": 6.57, "RPBE": 5.55, "ωB97M-V": 7.04}, {"member": "amorphous GaF₃", "note": "[surface] + 2 C₂H₆ → [vacancy] + GaF(C₂H₅)₂ + 2 HF. In r²SCAN+rVV10 the vacancy can heal by 0.1 eV. Its own record lists a doubt.", "r²SCAN+rVV10": 4.86, "HSE06-D3(BJ)": 4.33, "RPBE": 3.38, "ωB97M-V": 4.61}, {"member": "amorphous HfF₄", "note": "[surface] + 2 C₂H₆ → [vacancy] + HfF₂(C₂H₅)₂ + 2 HF. Its own record lists a doubt.", "r²SCAN+rVV10": 7.85, "HSE06-D3(BJ)": 7.35, "rev-vdW-DF2": 6.94, "RPBE": 5.54, "ωB97M-V": 7.8}, {"member": "amorphous HfOF₂", "note": "[surface] + 2 C₂H₆ → [vacancy] + HfF₂(C₂H₅)₂ + 2 HF. It starts from a rebuilt surface, 0.24 eV below the prepared one in r²SCAN+rVV10, in which the Hf atom has moved 2.1 Å and has 6 F and 1 O as neighbours. Its own record lists a doubt.", "r²SCAN+rVV10": 8.05, "HSE06-D3(BJ)": 7.27, "rev-vdW-DF2": 6.97, "ωB97M-V": 8.03}, {"member": "amorphous HfO₂ with 6.7 F per nm²", "note": "[surface] + 2 C₂H₆ → [vacancy] + HfF₂(C₂H₅)₂ + 2 HF. It starts from a rebuilt surface, 0.21 eV below the prepared one in r²SCAN+rVV10, in which the Hf atom has 5 F and 1 O as neighbours. An O and an F beside that atom have traded sites. Around the vacancy, 1 of the surface's own O has changed site. That state's energy includes this, on which the methods can differ much. The whole face can rebuild to a lower form. Its own record lists a doubt.", "r²SCAN+rVV10": 9.38, "HSE06-D3(BJ)": 8.89, "rev-vdW-DF2": 8.35, "RPBE": 6.8, "ωB97M-V": 9.41}, {"member": "amorphous ZrF₄", "note": "[surface] + 2 C₂H₆ → [vacancy] + ZrF₂(C₂H₅)₂ + 2 HF. Its own record lists a doubt.", "r²SCAN+rVV10": 7.95, "HSE06-D3(BJ)": 7.52, "rev-vdW-DF2": 7.29, "RPBE": 6.43, "ωB97M-V": 7.9}, {"member": "fluorinated bixbyite In₂O₃(111), with 3.4 F per nm²", "note": "[surface] + 2 C₂H₆ → [vacancy] + InF(C₂H₅)₂ + 2 HF.", "r²SCAN+rVV10": 8.09, "HSE06-D3(BJ)": 7.39, "rev-vdW-DF2": 6.82, "RPBE": 5.36, "ωB97M-V": 8.02}, {"member": "fluorinated monoclinic HfO₂(-111), with 18.3 F per nm²", "note": "[surface] + 2 C₂H₆ → [vacancy] + HfF₂(C₂H₅)₂ + 2 HF. It starts from a rebuilt surface, 1.19 eV below the prepared one in r²SCAN+rVV10, in which the Hf atom has already come out onto the surface, 6.3 Å from its site, and has 6 F as neighbours. An O and an F have also traded sites 8 Å from that atom, which gives 0.2 eV of that gain. The whole face can rebuild to a lower form. Its own record lists a doubt.", "r²SCAN+rVV10": 7.63, "HSE06-D3(BJ)": 7.21, "rev-vdW-DF2": 6.9, "RPBE": 5.85, "ωB97M-V": 7.61}, {"member": "fluorinated monoclinic ZrO₂(-111), with 18.0 F per nm²", "note": "[surface] + 2 C₂H₆ → [vacancy] + ZrF₂(C₂H₅)₂ + 2 HF. It starts from a rebuilt surface, 0.85 eV below the prepared one in r²SCAN+rVV10, in which the Zr atom has already come out onto the surface, 6.4 Å from its site, and has 6 F as neighbours. An O and an F have also traded sites 8 Å from that atom, which gives 0.2 eV of that gain. The whole face can rebuild to a lower form. Its own record lists a doubt.", "r²SCAN+rVV10": 7.63, "HSE06-D3(BJ)": 7.25, "rev-vdW-DF2": 6.99, "RPBE": 5.98, "ωB97M-V": 7.63}, {"member": "fluorinated rutile SnO₂(110), with 9.3 F per nm²", "note": "[surface] + 2 C₂H₆ → [vacancy] + SnF₂(C₂H₅)₂ + 2 HF. Its own record lists a doubt.", "r²SCAN+rVV10": 7.04, "HSE06-D3(BJ)": 6.55, "rev-vdW-DF2": 5.58, "RPBE": 3.76, "ωB97M-V": 6.91}, {"member": "fluorinated wurtzite ZnO(10-10), with 11.9 F per nm²", "note": "[surface] + 2 C₂H₆ → [vacancy] + Zn(C₂H₅)₂ + 2 HF. Around the vacancy, 1 of the surface's own O has changed site. That state's energy includes this, on which the methods can differ much. The whole face can rebuild to a lower form.", "r²SCAN+rVV10": 4.79, "HSE06-D3(BJ)": 4.46, "rev-vdW-DF2": 4.11, "RPBE": 3.36, "ωB97M-V": 4.64}, {"member": "fluorinated α-Al₂O₃(0001), with 10.2 F per nm²", "note": "[surface] + 2 C₂H₆ → [vacancy] + AlF(C₂H₅)₂ + 2 HF. It starts from a rebuilt surface, 0.97 eV below the prepared one in r²SCAN+rVV10, in which the Al atom has moved 5.5 Å and has 3 F and 3 O as neighbours. Its own record lists a doubt.", "r²SCAN+rVV10": 8.46, "HSE06-D3(BJ)": 8.03, "rev-vdW-DF2": 7.7, "RPBE": 6.66, "ωB97M-V": 8.18}, {"member": "fluorinated α-Al₂O₃(0001), with 15.3 F per nm²", "note": "[surface] + 2 C₂H₆ → [vacancy] + AlF(C₂H₅)₂ + 2 HF. Its own record lists a doubt.", "r²SCAN+rVV10": 8.87, "HSE06-D3(BJ)": 8.35, "rev-vdW-DF2": 7.82, "RPBE": 6.24, "ωB97M-V": 8.55}, {"member": "fluorinated β-Ga₂O₃(010), with 11.6 F per nm²", "note": "[surface] + 2 C₂H₆ → [vacancy] + GaF(C₂H₅)₂ + 2 HF. In r²SCAN+rVV10 the vacancy can heal by 1.2 eV. The whole face can rebuild to a lower form.", "r²SCAN+rVV10": 6.72, "HSE06-D3(BJ)": 5.9, "rev-vdW-DF2": 5.57, "RPBE": 3.9, "ωB97M-V": 6.53}, {"member": "α-AlF₃(01-12) at its fivefold site", "note": "[surface] + 2 C₂H₆ → [vacancy] + AlF(C₂H₅)₂ + 2 HF. In r²SCAN+rVV10 the vacancy can heal by 0.7 eV.", "r²SCAN+rVV10": 9.7, "HSE06-D3(BJ)": 8.98, "rev-vdW-DF2": 8.57, "RPBE": 7.03, "ωB97M-V": 9.34}, {"member": "α-AlF₃(01-12) at its sixfold site", "note": "[surface] + 2 C₂H₆ → [vacancy] + AlF(C₂H₅)₂ + 2 HF. In r²SCAN+rVV10 the vacancy can heal by 0.8 eV.", "r²SCAN+rVV10": 9.77, "HSE06-D3(BJ)": 9.05, "rev-vdW-DF2": 8.63, "RPBE": 7.11, "ωB97M-V": 9.4}, {"member": "α-AlF₃(01-12) with one added AlF₃ unit", "note": "[surface] + 2 C₂H₆ → [vacancy] + AlF(C₂H₅)₂ + 2 HF.", "r²SCAN+rVV10": 7.52, "HSE06-D3(BJ)": 6.94, "rev-vdW-DF2": 6.66, "RPBE": 5.61, "ωB97M-V": 7.2}, {"member": "α-AlF₃(11-20)", "note": "[surface] + 2 C₂H₆ → [vacancy] + AlF(C₂H₅)₂ + 2 HF. In r²SCAN+rVV10 the vacancy can heal by 0.9 eV.", "r²SCAN+rVV10": 8.29, "HSE06-D3(BJ)": 7.65, "rev-vdW-DF2": 7.33, "RPBE": 6.03, "ωB97M-V": 7.93}, {"member": "β-PbF₂(111)", "note": "[surface] + 2 C₂H₆ → [vacancy] + Pb(C₂H₅)₂ + 2 HF. With a first anionic ligand this site rebuilds locally, which in three cases gained only 0.1 to 0.2 eV in r²SCAN+rVV10. The other methods probably differ mostly over that, and not over the exchange. The vacancy rebuilds likewise. The whole face can rebuild to a lower form. Its own record lists a doubt.", "r²SCAN+rVV10": 6.05, "HSE06-D3(BJ)": 6.1, "rev-vdW-DF2": 6.46, "RPBE": 6.23, "ωB97M-V": 5.93}, {"member": "β-ZrF₄(-111)", "note": "[surface] + 2 C₂H₆ → [vacancy] + ZrF₂(C₂H₅)₂ + 2 HF.", "r²SCAN+rVV10": 7.72, "HSE06-D3(BJ)": 7.21, "rev-vdW-DF2": 6.92, "RPBE": 5.62, "ωB97M-V": 7.67}, {"member": "β-ZrF₄(100)", "note": "[surface] + 2 C₂H₆ → [vacancy] + ZrF₂(C₂H₅)₂ + 2 HF.", "r²SCAN+rVV10": 8.42, "HSE06-D3(BJ)": 7.89, "rev-vdW-DF2": 7.46, "RPBE": 5.74, "ωB97M-V": 8.42}, {"member": "β-ZrF₄(100) with one added ZrF₄ unit", "note": "[surface] + 2 C₂H₆ → [vacancy] + ZrF₂(C₂H₅)₂ + 2 HF. It starts from a rebuilt surface, 0.06 eV below the prepared one in r²SCAN+rVV10, in which the Zr atom has 6 F as neighbours. HSE06-D3(BJ), rev-vdW-DF2 and above all RPBE put the prepared surface below the rebuilt one, which shifts their values wherever only one side is rebuilt.", "r²SCAN+rVV10": 7.07, "HSE06-D3(BJ)": 6.33, "rev-vdW-DF2": 6.11, "ωB97M-V": 7.04}]}, {"quantity": "the energy of the whole removal from the bulk crystal, in eV", "methods_and_checks": ["A model of a step in thermal atomic layer etching. Materials and reagents are varied systematically, so this pair needn't be a known or workable etch. Each value is the energy of its equation's right side less the left, so a large positive one is a very unfavourable step. What isn't in square brackets is a gas. Each gas is the one written molecule, though some would condense or form dimers, as those of Al and Ga do strongly. Plane-wave PAW DFT, with no zero-point terms. Learned potentials proposed the structures, r²SCAN+rVV10 converged them, and any other method is a single point on those. RPBE has no dispersion term, so can put a state that dispersion binds, as it does a large adsorbed molecule, far too high. This sort missed our check against the temperatures at which chlorosilanes and TiCl₄ begin to etch fluoride powders, which tests only an order. Over 17 cases, the energy of an atom's whole removal from one flat face in r²SCAN+rVV10 put 28 of 38 like pairs (74%) in the measured order, where the mark was 75% and chance gives 50%. Those cases rest on seven slabs, and no other ligand or sort of surface was tested. With two or more ligands on the atom, one search alone can miss a far lower form. "], "members": [{"member": "BaF₂(111)", "note": "[Ba's share of the crystal] + 2 C₂H₆ → Ba(C₂H₅)₂ + 2 HF. It doesn't depend on the face.", "r²SCAN+rVV10": 9.87, "HSE06-D3(BJ)": 9.69, "rev-vdW-DF2": 9.41, "RPBE": 8.62, "ωB97M-V": 9.99}, {"member": "CaF₂(111)", "note": "[Ca's share of the crystal] + 2 C₂H₆ → Ca(C₂H₅)₂ + 2 HF. It doesn't depend on the face.", "r²SCAN+rVV10": 10.42, "HSE06-D3(BJ)": 10.2, "rev-vdW-DF2": 9.83, "RPBE": 8.96, "ωB97M-V": 10.33}, {"member": "CdF₂(111)", "note": "[Cd's share of the crystal] + 2 C₂H₆ → Cd(C₂H₅)₂ + 2 HF. It doesn't depend on the face.", "r²SCAN+rVV10": 5.02, "HSE06-D3(BJ)": 4.42, "rev-vdW-DF2": 4.09, "RPBE": 3.2, "ωB97M-V": 4.84}, {"member": "GaF₃(01-12) at its fivefold site", "note": "[Ga's share of the crystal] + 2 C₂H₆ → GaF(C₂H₅)₂ + 2 HF. It doesn't depend on the face.", "r²SCAN+rVV10": 4.68, "HSE06-D3(BJ)": 4.08, "rev-vdW-DF2": 3.8, "RPBE": 2.83, "ωB97M-V": 4.38}, {"member": "GaF₃(01-12) at its sixfold site", "note": "[Ga's share of the crystal] + 2 C₂H₆ → GaF(C₂H₅)₂ + 2 HF. It doesn't depend on the face.", "r²SCAN+rVV10": 4.68, "HSE06-D3(BJ)": 4.08, "rev-vdW-DF2": 3.8, "RPBE": 2.83, "ωB97M-V": 4.38}, {"member": "GaF₃(01-12) with one added GaF₃ unit", "note": "[Ga's share of the crystal] + 2 C₂H₆ → GaF(C₂H₅)₂ + 2 HF. It doesn't depend on the face.", "r²SCAN+rVV10": 4.68, "HSE06-D3(BJ)": 4.08, "rev-vdW-DF2": 3.8, "RPBE": 2.83, "ωB97M-V": 4.38}, {"member": "HfF₄(-111)", "note": "[Hf's share of the crystal] + 2 C₂H₆ → HfF₂(C₂H₅)₂ + 2 HF. It doesn't depend on the face.", "r²SCAN+rVV10": 7.58, "HSE06-D3(BJ)": 7.0, "rev-vdW-DF2": 6.69, "RPBE": 5.31, "ωB97M-V": 7.52}, {"member": "HfF₄(100)", "note": "[Hf's share of the crystal] + 2 C₂H₆ → HfF₂(C₂H₅)₂ + 2 HF. It doesn't depend on the face.", "r²SCAN+rVV10": 7.58, "HSE06-D3(BJ)": 7.0, "rev-vdW-DF2": 6.69, "RPBE": 5.31, "ωB97M-V": 7.52}, {"member": "HfF₄(100) with one added HfF₄ unit", "note": "[Hf's share of the crystal] + 2 C₂H₆ → HfF₂(C₂H₅)₂ + 2 HF. It doesn't depend on the face.", "r²SCAN+rVV10": 7.58, "HSE06-D3(BJ)": 7.0, "rev-vdW-DF2": 6.69, "RPBE": 5.31, "ωB97M-V": 7.52}, {"member": "InF₃(01-12)", "note": "[In's share of the crystal] + 2 C₂H₆ → InF(C₂H₅)₂ + 2 HF. It doesn't depend on the face.", "r²SCAN+rVV10": 5.11, "HSE06-D3(BJ)": 4.55, "RPBE": 3.42, "ωB97M-V": 4.85}, {"member": "LaF₃(0001)", "note": "[La's share of the crystal] + 2 C₂H₆ → LaF(C₂H₅)₂ + 2 HF. It doesn't depend on the face.", "r²SCAN+rVV10": 10.14, "HSE06-D3(BJ)": 9.77, "rev-vdW-DF2": 9.44, "RPBE": 8.0, "ωB97M-V": 10.31}, {"member": "MgF₂(110)", "note": "[Mg's share of the crystal] + 2 C₂H₆ → Mg(C₂H₅)₂ + 2 HF. It doesn't depend on the face.", "r²SCAN+rVV10": 9.0, "HSE06-D3(BJ)": 8.58, "rev-vdW-DF2": 8.25, "RPBE": 7.42, "ωB97M-V": 8.65}, {"member": "NiF₂(110)", "note": "[Ni's share of the crystal] + 2 C₂H₆ → Ni(C₂H₅)₂ + 2 HF. The Ni ion's spin changes, on which methods differ much. It doesn't depend on the face. Its own record lists a doubt.", "r²SCAN+rVV10": 5.37, "HSE06-D3(BJ)": 5.42, "rev-vdW-DF2": 3.7, "RPBE": 3.26, "ωB97M-V": 5.79}, {"member": "ScF₃(100) at its fivefold site", "note": "[Sc's share of the crystal] + 2 C₂H₆ → ScF(C₂H₅)₂ + 2 HF. It doesn't depend on the face. Its own record lists a doubt.", "r²SCAN+rVV10": 9.01, "HSE06-D3(BJ)": 8.8, "rev-vdW-DF2": 8.44, "RPBE": 7.78, "ωB97M-V": 9.03}, {"member": "SnF₄(001)", "note": "[Sn's share of the crystal] + 2 C₂H₆ → SnF₂(C₂H₅)₂ + 2 HF. It doesn't depend on the face.", "r²SCAN+rVV10": 3.21, "HSE06-D3(BJ)": 2.56, "rev-vdW-DF2": 2.36, "ωB97M-V": 2.89}, {"member": "SrF₂(111)", "note": "[Sr's share of the crystal] + 2 C₂H₆ → Sr(C₂H₅)₂ + 2 HF. It doesn't depend on the face.", "r²SCAN+rVV10": 10.43, "HSE06-D3(BJ)": 10.21, "rev-vdW-DF2": 9.87, "RPBE": 9.05, "ωB97M-V": 10.4}, {"member": "YF₃(010)", "note": "[Y's share of the crystal] + 2 C₂H₆ → YF(C₂H₅)₂ + 2 HF. It doesn't depend on the face.", "r²SCAN+rVV10": 10.23, "HSE06-D3(BJ)": 9.75, "rev-vdW-DF2": 9.45, "RPBE": 8.07, "ωB97M-V": 10.25}, {"member": "ZnF₂(110)", "note": "[Zn's share of the crystal] + 2 C₂H₆ → Zn(C₂H₅)₂ + 2 HF. It doesn't depend on the face.", "r²SCAN+rVV10": 4.88, "HSE06-D3(BJ)": 4.45, "rev-vdW-DF2": 4.07, "RPBE": 3.23, "ωB97M-V": 4.69}, {"member": "α-AlF₃(01-12) at its fivefold site", "note": "[Al's share of the crystal] + 2 C₂H₆ → AlF(C₂H₅)₂ + 2 HF. It doesn't depend on the face.", "r²SCAN+rVV10": 7.44, "HSE06-D3(BJ)": 6.88, "rev-vdW-DF2": 6.64, "RPBE": 5.61, "ωB97M-V": 7.13}, {"member": "α-AlF₃(01-12) at its sixfold site", "note": "[Al's share of the crystal] + 2 C₂H₆ → AlF(C₂H₅)₂ + 2 HF. It doesn't depend on the face.", "r²SCAN+rVV10": 7.44, "HSE06-D3(BJ)": 6.88, "rev-vdW-DF2": 6.64, "RPBE": 5.61, "ωB97M-V": 7.13}, {"member": "α-AlF₃(01-12) with one added AlF₃ unit", "note": "[Al's share of the crystal] + 2 C₂H₆ → AlF(C₂H₅)₂ + 2 HF. It doesn't depend on the face.", "r²SCAN+rVV10": 7.44, "HSE06-D3(BJ)": 6.88, "rev-vdW-DF2": 6.64, "RPBE": 5.61, "ωB97M-V": 7.13}, {"member": "α-AlF₃(11-20)", "note": "[Al's share of the crystal] + 2 C₂H₆ → AlF(C₂H₅)₂ + 2 HF. It doesn't depend on the face.", "r²SCAN+rVV10": 7.44, "HSE06-D3(BJ)": 6.88, "rev-vdW-DF2": 6.64, "RPBE": 5.61, "ωB97M-V": 7.13}, {"member": "β-PbF₂(111)", "note": "[Pb's share of the crystal] + 2 C₂H₆ → Pb(C₂H₅)₂ + 2 HF. It doesn't depend on the face. Its own record lists a doubt.", "r²SCAN+rVV10": 5.78, "HSE06-D3(BJ)": 5.36, "rev-vdW-DF2": 5.43, "RPBE": 4.7, "ωB97M-V": 5.56}, {"member": "β-ZrF₄(-111)", "note": "[Zr's share of the crystal] + 2 C₂H₆ → ZrF₂(C₂H₅)₂ + 2 HF. It doesn't depend on the face.", "r²SCAN+rVV10": 7.56, "HSE06-D3(BJ)": 7.08, "rev-vdW-DF2": 6.79, "RPBE": 5.47, "ωB97M-V": 7.55}, {"member": "β-ZrF₄(100)", "note": "[Zr's share of the crystal] + 2 C₂H₆ → ZrF₂(C₂H₅)₂ + 2 HF. It doesn't depend on the face.", "r²SCAN+rVV10": 7.56, "HSE06-D3(BJ)": 7.08, "rev-vdW-DF2": 6.79, "RPBE": 5.47, "ωB97M-V": 7.55}, {"member": "β-ZrF₄(100) with one added ZrF₄ unit", "note": "[Zr's share of the crystal] + 2 C₂H₆ → ZrF₂(C₂H₅)₂ + 2 HF. It doesn't depend on the face.", "r²SCAN+rVV10": 7.56, "HSE06-D3(BJ)": 7.08, "rev-vdW-DF2": 6.79, "RPBE": 5.47, "ωB97M-V": 7.55}]}, {"quantity": "the energy to take up the last ligand from another reagent, in eV", "methods_and_checks": ["A model of a step in thermal atomic layer etching. Materials and reagents are varied systematically, so this pair needn't be a known or workable etch. Each value is the energy of its equation's right side less the left, so a large positive one is a very unfavourable step. What isn't in square brackets is a gas. Each gas is the one written molecule, though some would condense or form dimers, as those of Al and Ga do strongly. Plane-wave PAW DFT, with no zero-point terms. Learned potentials proposed the structures, r²SCAN+rVV10 converged them, and any other method is a single point on those. RPBE has no dispersion term, so can put a state that dispersion binds, as it does a large adsorbed molecule, far too high. This sort missed our check against the temperatures at which chlorosilanes and TiCl₄ begin to etch fluoride powders, which tests only an order. Over 17 cases, the energy of an atom's whole removal from one flat face in r²SCAN+rVV10 put 28 of 38 like pairs (74%) in the measured order, where the mark was 75% and chance gives 50%. Those cases rest on seven slabs, and no other ligand or sort of surface was tested. With two or more ligands on the atom, one search alone can miss a far lower form. "], "members": [{"member": "CaF₂(111)", "note": "[Ca with 1 C₂H₅] + Zn(C₂H₅)₂ → [Ca with 2 C₂H₅] + ZnF(C₂H₅). With 2 C₂H₅, a form with a ligand on a neighbouring atom may lie lower.", "r²SCAN+rVV10": 2.03, "HSE06-D3(BJ)": 1.97, "rev-vdW-DF2": 2.03, "RPBE": 2.34, "ωB97M-V": 2.03}, {"member": "CdF₂(111)", "note": "One of its states wasn't found as a sound minimum, though it may have one."}, {"member": "GaF₃(01-12) at its fivefold site", "note": "No reliable value was found."}, {"member": "GaF₃(01-12) at its sixfold site", "note": "[Ga with 1 C₂H₅] + Zn(C₂H₅)₂ → [Ga with 2 C₂H₅] + ZnF(C₂H₅). With 2 C₂H₅, a ligand is mainly bonded to a neighbouring Ga atom. By a learned potential, the surface with 2 C₂H₅ on its Ga atom and 2 F fewer is metastable by about 1.3 eV.", "r²SCAN+rVV10": 0.78, "HSE06-D3(BJ)": 0.57, "rev-vdW-DF2": 0.45, "ωB97M-V": 0.72}, {"member": "GaF₃(01-12) with one added GaF₃ unit", "note": "[Ga with 1 C₂H₅] + Zn(C₂H₅)₂ → [Ga with 2 C₂H₅] + ZnF(C₂H₅). With 2 C₂H₅, the Ga atom has moved 2.1 Å from its site.", "r²SCAN+rVV10": 0.06, "HSE06-D3(BJ)": -0.21, "rev-vdW-DF2": -0.24, "RPBE": -0.42, "ωB97M-V": -0.05}, {"member": "HfF₄(-111)", "note": "[Hf with 1 C₂H₅] + Zn(C₂H₅)₂ → [Hf with 2 C₂H₅] + ZnF(C₂H₅). With 2 C₂H₅, a form with a ligand on a neighbouring atom may lie lower. This slab ends otherwise than ZrF₄'s of the same face, with two terminal F on the site for one, so their difference isn't the element's.", "r²SCAN+rVV10": 1.14, "HSE06-D3(BJ)": 1.1, "rev-vdW-DF2": 1.13, "RPBE": 1.35, "ωB97M-V": 1.13}, {"member": "HfF₄(100)", "note": "[Hf with 1 C₂H₅] + Zn(C₂H₅)₂ → [Hf with 2 C₂H₅] + ZnF(C₂H₅). With 2 C₂H₅, a form with a ligand on a neighbouring atom may lie lower.", "r²SCAN+rVV10": 1.47, "rev-vdW-DF2": 1.5, "ωB97M-V": 1.43}, {"member": "HfF₄(100) with one added HfF₄ unit", "note": "[Hf with 1 C₂H₅] + Zn(C₂H₅)₂ → [Hf with 2 C₂H₅] + ZnF(C₂H₅). It starts from a rebuilt surface, 0.09 eV below the prepared one in r²SCAN+rVV10, in which the Hf atom has 6 F as neighbours. HSE06-D3(BJ), rev-vdW-DF2 and above all RPBE put the prepared surface below the rebuilt one, which shifts their values wherever only one side is rebuilt. With 2 C₂H₅, a form with a ligand on a neighbouring atom may lie lower.", "r²SCAN+rVV10": 1.05, "HSE06-D3(BJ)": 1.05, "rev-vdW-DF2": 1.08, "RPBE": 1.41, "ωB97M-V": 1.04}, {"member": "InF₃(01-12)", "note": "[In with 1 C₂H₅] + Zn(C₂H₅)₂ → [In with 2 C₂H₅] + ZnF(C₂H₅). With 2 C₂H₅, 1 of the surface's own F has gone to a new site, and that state's energy includes this, on which the methods can differ much. With 2 C₂H₅, a ligand is mainly bonded to a neighbouring In atom. By a learned potential, the surface with 2 C₂H₅ on its In atom and 2 F fewer is metastable by about 1.5 eV.", "r²SCAN+rVV10": 0.73, "HSE06-D3(BJ)": 0.49, "rev-vdW-DF2": 0.25, "RPBE": 0.0, "ωB97M-V": 0.7}, {"member": "LaF₃(0001)", "note": "[La with 1 C₂H₅] + Zn(C₂H₅)₂ → [La with 2 C₂H₅] + ZnF(C₂H₅).", "r²SCAN+rVV10": 1.78, "HSE06-D3(BJ)": 1.73, "rev-vdW-DF2": 1.76, "RPBE": 2.13, "ωB97M-V": 1.78}, {"member": "MgF₂(110)", "note": "[Mg with 1 C₂H₅] + Zn(C₂H₅)₂ → [Mg with 2 C₂H₅] + ZnF(C₂H₅). With 2 C₂H₅, a form with a ligand on a neighbouring atom may lie lower.", "r²SCAN+rVV10": 2.54, "HSE06-D3(BJ)": 2.47, "RPBE": 2.9, "ωB97M-V": 2.52}, {"member": "NiF₂(110)", "note": "[Ni with 1 C₂H₅] + Zn(C₂H₅)₂ → [Ni with 2 C₂H₅] + ZnF(C₂H₅). rev-vdW-DF2 is less sure here. Its own record lists a doubt.", "r²SCAN+rVV10": 1.15, "HSE06-D3(BJ)": 1.62, "rev-vdW-DF2": 0.39, "RPBE": 1.09}, {"member": "ScF₃(100) at its fivefold site", "note": "[Sc with 1 C₂H₅] + Zn(C₂H₅)₂ → [Sc with 2 C₂H₅] + ZnF(C₂H₅). With 2 C₂H₅, a form with a ligand on a neighbouring atom may lie lower. Its own record lists a doubt.", "r²SCAN+rVV10": 1.4, "HSE06-D3(BJ)": 1.42, "ωB97M-V": 1.49}, {"member": "SnF₄(001)", "note": "[Sn with 1 C₂H₅] + Zn(C₂H₅)₂ → [Sn with 2 C₂H₅] + ZnF(C₂H₅). By a learned potential, the surface with 2 C₂H₅ on its Sn atom and 2 F fewer is metastable by about 1.5 eV.", "r²SCAN+rVV10": 0.59, "HSE06-D3(BJ)": 0.56, "rev-vdW-DF2": 0.48, "RPBE": 1.04, "ωB97M-V": 0.6}, {"member": "SrF₂(111)", "note": "[Sr with 1 C₂H₅] + Zn(C₂H₅)₂ → [Sr with 2 C₂H₅] + ZnF(C₂H₅). With 2 C₂H₅, a form with a ligand on a neighbouring atom may lie lower.", "r²SCAN+rVV10": 1.99, "HSE06-D3(BJ)": 1.93, "rev-vdW-DF2": 2.0, "RPBE": 2.31, "ωB97M-V": 1.97}, {"member": "ZnF₂(110)", "note": "[Zn with 1 C₂H₅] + Zn(C₂H₅)₂ → [Zn with 2 C₂H₅] + ZnF(C₂H₅). With 2 C₂H₅, the Zn atom has moved 2.2 Å from its site, and is already partly removed. With 2 C₂H₅, a ligand is mainly bonded to a neighbouring Zn atom. By a learned potential, the surface with 2 C₂H₅ on its Zn atom and 2 F fewer is metastable by about 1.2 eV.", "r²SCAN+rVV10": 0.6, "HSE06-D3(BJ)": 0.41, "rev-vdW-DF2": 0.18, "RPBE": -0.08, "ωB97M-V": 0.6}, {"member": "amorphous AlF₃", "note": "No reliable value was found."}, {"member": "amorphous AlOF", "note": "No reliable value was found."}, {"member": "amorphous Al₂O₃ with 7.2 F per nm²", "note": "[Al with 1 C₂H₅] + Zn(C₂H₅)₂ → [Al with 2 C₂H₅] + ZnF(C₂H₅). With 1 C₂H₅, the Al atom has moved 2.9 Å from its site. With 2 C₂H₅, the Al atom has moved 2.7 Å from its site. By a learned potential, the surface with 2 C₂H₅ on its Al atom and 2 F fewer is metastable by about 0.3 eV. The whole face can rebuild to a lower form. Its own record lists a doubt.", "HSE06-D3(BJ)": 1.16, "rev-vdW-DF2": 1.26, "ωB97M-V": 1.24}, {"member": "amorphous GaF₃", "note": "[Ga with 1 C₂H₅] + Zn(C₂H₅)₂ → [Ga with 2 C₂H₅] + ZnF(C₂H₅). With 2 C₂H₅, the Ga atom has moved 3.4 Å from its site, and is already partly removed. By DFT, the surface with 2 C₂H₅ on its Ga atom and 2 F fewer is metastable by about 0.3 eV. Its own record lists a doubt.", "r²SCAN+rVV10": 0.56, "HSE06-D3(BJ)": 0.59, "rev-vdW-DF2": 0.4, "RPBE": 0.56, "ωB97M-V": 0.53}, {"member": "amorphous HfF₄", "note": "[Hf with 1 C₂H₅] + Zn(C₂H₅)₂ → [Hf with 2 C₂H₅] + ZnF(C₂H₅). With 2 C₂H₅, a form with a ligand on a neighbouring atom may lie lower. Its own record lists a doubt.", "r²SCAN+rVV10": 1.17, "HSE06-D3(BJ)": 1.06, "rev-vdW-DF2": 1.09, "ωB97M-V": 1.14}, {"member": "amorphous HfOF₂", "note": "[Hf with 1 C₂H₅] + Zn(C₂H₅)₂ → [Hf with 2 C₂H₅] + ZnF(C₂H₅). It starts from a rebuilt surface, 0.24 eV below the prepared one in r²SCAN+rVV10, in which the Hf atom has moved 2.1 Å and has 6 F and 1 O as neighbours. With 1 C₂H₅, 1 of the surface's own F has gone to a new site, and that state's energy includes this, on which the methods can differ much. With 2 C₂H₅, a form with a ligand on a neighbouring atom may lie lower. With 2 C₂H₅, 1 of the surface's own F has gone to a new site, and that state's energy includes this, on which the methods can differ much. Its own record lists a doubt.", "r²SCAN+rVV10": 1.16, "HSE06-D3(BJ)": 1.1, "rev-vdW-DF2": 1.13}, {"member": "amorphous HfO₂ with 6.7 F per nm²", "note": "[Hf with 1 C₂H₅] + Zn(C₂H₅)₂ → [Hf with 2 C₂H₅] + ZnF(C₂H₅). It starts from a rebuilt surface, 0.21 eV below the prepared one in r²SCAN+rVV10, in which the Hf atom has 5 F and 1 O as neighbours. An O and an F beside that atom have traded sites. With 2 C₂H₅, 1 of the surface's own O has changed site. That state's energy includes this, on which the methods can differ much. By a learned potential, the surface with 2 C₂H₅ on its Hf atom and 2 F fewer is metastable by about 0.5 eV. The whole face can rebuild to a lower form. Its own record lists a doubt.", "r²SCAN+rVV10": 1.56, "HSE06-D3(BJ)": 1.56, "rev-vdW-DF2": 1.54, "RPBE": 2.2, "ωB97M-V": 1.51}, {"member": "amorphous ZrF₄", "note": "[Zr with 1 C₂H₅] + Zn(C₂H₅)₂ → [Zr with 2 C₂H₅] + ZnF(C₂H₅). With 2 C₂H₅, a form with a ligand on a neighbouring atom may lie lower. Its own record lists a doubt.", "r²SCAN+rVV10": 1.31, "HSE06-D3(BJ)": 1.24, "rev-vdW-DF2": 1.27, "RPBE": 1.37, "ωB97M-V": 1.29}, {"member": "fluorinated bixbyite In₂O₃(111), with 3.4 F per nm²", "note": "No reliable value was found."}, {"member": "fluorinated monoclinic HfO₂(-111), with 18.3 F per nm²", "note": "[Hf with 1 C₂H₅] + Zn(C₂H₅)₂ → [Hf with 2 C₂H₅] + ZnF(C₂H₅). It starts from a rebuilt surface, 1.19 eV below the prepared one in r²SCAN+rVV10, in which the Hf atom has already come out onto the surface, 6.3 Å from its site, and has 6 F as neighbours. An O and an F have also traded sites 8 Å from that atom, which gives 0.2 eV of that gain. With 1 C₂H₅, 1 of the surface's own O has changed site. That state's energy includes this, on which the methods can differ much. With 1 C₂H₅, the Hf atom has moved 6.4 Å from its place in the rebuilt surface. With 2 C₂H₅, a form with a ligand on a neighbouring atom may lie lower. With 2 C₂H₅, 1 of the surface's own O has changed site. That state's energy includes this, on which the methods can differ much. With 2 C₂H₅, the Hf atom has moved 6.4 Å from its place in the rebuilt surface. The whole face can rebuild to a lower form. Its own record lists a doubt.", "r²SCAN+rVV10": 1.03, "HSE06-D3(BJ)": 1.0, "rev-vdW-DF2": 1.04, "ωB97M-V": 1.0}, {"member": "fluorinated monoclinic ZrO₂(-111), with 18.0 F per nm²", "note": "[Zr with 1 C₂H₅] + Zn(C₂H₅)₂ → [Zr with 2 C₂H₅] + ZnF(C₂H₅). It starts from a rebuilt surface, 0.85 eV below the prepared one in r²SCAN+rVV10, in which the Zr atom has already come out onto the surface, 6.4 Å from its site, and has 6 F as neighbours. An O and an F have also traded sites 8 Å from that atom, which gives 0.2 eV of that gain. With 1 C₂H₅, 1 of the surface's own O has changed site. That state's energy includes this, on which the methods can differ much. With 1 C₂H₅, the Zr atom has moved 6.5 Å from its place in the rebuilt surface. With 2 C₂H₅, a form with a ligand on a neighbouring atom may lie lower. With 2 C₂H₅, 1 of the surface's own O has changed site. That state's energy includes this, on which the methods can differ much. With 2 C₂H₅, the Zr atom has moved 6.5 Å from its place in the rebuilt surface. The whole face can rebuild to a lower form. Its own record lists a doubt.", "r²SCAN+rVV10": 1.02, "HSE06-D3(BJ)": 0.98, "rev-vdW-DF2": 1.03, "RPBE": 1.29, "ωB97M-V": 1.01}, {"member": "fluorinated rutile SnO₂(110), with 9.3 F per nm²", "note": "[Sn with 1 C₂H₅] + Zn(C₂H₅)₂ → [Sn with 2 C₂H₅] + ZnF(C₂H₅). With 2 C₂H₅, 2 of the surface's own O have changed site. That state's energy includes this, on which the methods can differ much. With 2 C₂H₅, the Sn atom has moved 2.8 Å from its site, and is already partly removed. By a learned potential, the surface with 2 C₂H₅ on its Sn atom and 2 F fewer is metastable by about 3.0 eV. Its own record lists a doubt.", "r²SCAN+rVV10": 1.64, "HSE06-D3(BJ)": 1.45, "rev-vdW-DF2": 1.14, "RPBE": 0.63}, {"member": "fluorinated wurtzite ZnO(10-10), with 11.9 F per nm²", "note": "[Zn with 1 C₂H₅] + Zn(C₂H₅)₂ → [Zn with 2 C₂H₅] + ZnF(C₂H₅). With 1 C₂H₅, 1 of the surface's own O has changed site. That state's energy includes this, on which the methods can differ much. With 1 C₂H₅, the Zn atom has moved 4.5 Å from its site, and is already partly removed. With 2 C₂H₅, 1 of the surface's own O has changed site. That state's energy includes this, on which the methods can differ much. With 2 C₂H₅, the Zn atom has moved 4.3 Å from its site, and is already partly removed. By a learned potential, the surface with 2 C₂H₅ on its Zn atom and 2 F fewer is metastable by about 0.5 eV. The whole face can rebuild to a lower form.", "r²SCAN+rVV10": 0.41, "HSE06-D3(BJ)": 0.3, "rev-vdW-DF2": 0.39, "RPBE": 0.62}, {"member": "fluorinated α-Al₂O₃(0001), with 10.2 F per nm²", "note": "[Al with 1 C₂H₅] + Zn(C₂H₅)₂ → [Al with 2 C₂H₅] + ZnF(C₂H₅). It starts from a rebuilt surface, 0.97 eV below the prepared one in r²SCAN+rVV10, in which the Al atom has moved 5.5 Å and has 3 F and 3 O as neighbours. With 1 C₂H₅, 1 of the surface's own F has gone to a new site, and that state's energy includes this, on which the methods can differ much. With 2 C₂H₅, the Al atom has moved 2.1 Å from its place in the rebuilt surface. By a learned potential, the surface with 2 C₂H₅ on its Al atom and 2 F fewer is metastable by about 1.4 eV. Its own record lists a doubt.", "HSE06-D3(BJ)": 1.65, "rev-vdW-DF2": 1.67, "RPBE": 1.8, "ωB97M-V": 1.71}, {"member": "fluorinated α-Al₂O₃(0001), with 15.3 F per nm²", "note": "[Al with 1 C₂H₅] + Zn(C₂H₅)₂ → [Al with 2 C₂H₅] + ZnF(C₂H₅). Its own record lists a doubt.", "r²SCAN+rVV10": 2.26, "HSE06-D3(BJ)": 2.12, "rev-vdW-DF2": 2.16, "RPBE": 2.64, "ωB97M-V": 2.18}, {"member": "fluorinated β-Ga₂O₃(010), with 11.6 F per nm²", "note": "[Ga with 1 C₂H₅] + Zn(C₂H₅)₂ → [Ga with 2 C₂H₅] + ZnF(C₂H₅). With 1 C₂H₅, 2 of the surface's own F have gone to new sites, and that state's energy includes this, on which the methods can differ much. With 2 C₂H₅, the Ga atom has moved 4.4 Å from its site, and is already partly removed. By a learned potential, the surface with 2 C₂H₅ on its Ga atom and 2 F fewer is metastable by about 1.4 eV. The whole face can rebuild to a lower form.", "r²SCAN+rVV10": 0.89, "HSE06-D3(BJ)": 0.69, "rev-vdW-DF2": 0.6, "RPBE": 0.36, "ωB97M-V": 0.85}, {"member": "α-AlF₃(01-12) at its fivefold site", "note": "No reliable value was found."}, {"member": "α-AlF₃(01-12) at its sixfold site", "note": "[Al with 1 C₂H₅] + Zn(C₂H₅)₂ → [Al with 2 C₂H₅] + ZnF(C₂H₅). By a learned potential, the surface with 2 C₂H₅ on its Al atom and 2 F fewer is metastable by about 1.7 eV.", "r²SCAN+rVV10": 2.3, "HSE06-D3(BJ)": 2.13, "rev-vdW-DF2": 2.1, "RPBE": 2.18, "ωB97M-V": 2.24}, {"member": "α-AlF₃(01-12) with one added AlF₃ unit", "note": "[Al with 1 C₂H₅] + Zn(C₂H₅)₂ → [Al with 2 C₂H₅] + ZnF(C₂H₅). With 2 C₂H₅, the Al atom has moved 2.3 Å from its site.", "r²SCAN+rVV10": 1.14, "HSE06-D3(BJ)": 1.07, "rev-vdW-DF2": 1.0, "RPBE": 1.24, "ωB97M-V": 1.09}, {"member": "α-AlF₃(11-20)", "note": "[Al with 1 C₂H₅] + Zn(C₂H₅)₂ → [Al with 2 C₂H₅] + ZnF(C₂H₅). By a learned potential, the surface with 2 C₂H₅ on its Al atom and 2 F fewer is metastable by about 1.1 eV.", "r²SCAN+rVV10": 2.15, "HSE06-D3(BJ)": 2.09, "rev-vdW-DF2": 2.01, "RPBE": 2.21, "ωB97M-V": 2.08}, {"member": "β-PbF₂(111)", "note": "[Pb with 1 C₂H₅] + Zn(C₂H₅)₂ → [Pb with 2 C₂H₅] + ZnF(C₂H₅). With 1 C₂H₅, 4 of the surface's own F have gone to new sites, and that state's energy includes this, on which the methods can differ much. With 2 C₂H₅, 1 of the surface's own F has gone to a new site, and that state's energy includes this, on which the methods can differ much. By a learned potential, the surface with 2 C₂H₅ on its Pb atom and 2 F fewer is metastable by about 1.8 eV. With a first anionic ligand this site rebuilds locally, which in three cases gained only 0.1 to 0.2 eV in r²SCAN+rVV10. The other methods probably differ mostly over that, and not over the exchange. The vacancy rebuilds likewise. The whole face can rebuild to a lower form. Its own record lists a doubt.", "r²SCAN+rVV10": 1.19, "HSE06-D3(BJ)": 0.74, "rev-vdW-DF2": 0.78, "RPBE": 0.51, "ωB97M-V": 1.17}, {"member": "β-ZrF₄(-111)", "note": "[Zr with 1 C₂H₅] + Zn(C₂H₅)₂ → [Zr with 2 C₂H₅] + ZnF(C₂H₅). With 2 C₂H₅, a form with a ligand on a neighbouring atom may lie lower.", "r²SCAN+rVV10": 1.47, "HSE06-D3(BJ)": 1.31, "rev-vdW-DF2": 1.42, "RPBE": 1.71, "ωB97M-V": 1.55}, {"member": "β-ZrF₄(100)", "note": "[Zr with 1 C₂H₅] + Zn(C₂H₅)₂ → [Zr with 2 C₂H₅] + ZnF(C₂H₅). With 2 C₂H₅, a form with a ligand on a neighbouring atom may lie lower.", "r²SCAN+rVV10": 1.45, "HSE06-D3(BJ)": 1.46, "rev-vdW-DF2": 1.49, "ωB97M-V": 1.45}, {"member": "β-ZrF₄(100) with one added ZrF₄ unit", "note": "[Zr with 1 C₂H₅] + Zn(C₂H₅)₂ → [Zr with 2 C₂H₅] + ZnF(C₂H₅). It starts from a rebuilt surface, 0.06 eV below the prepared one in r²SCAN+rVV10, in which the Zr atom has 6 F as neighbours. HSE06-D3(BJ), rev-vdW-DF2 and above all RPBE put the prepared surface below the rebuilt one, which shifts their values wherever only one side is rebuilt. With 2 C₂H₅, a form with a ligand on a neighbouring atom may lie lower.", "r²SCAN+rVV10": 0.99, "HSE06-D3(BJ)": 0.99, "rev-vdW-DF2": 1.02, "RPBE": 1.35, "ωB97M-V": 1.0}]}, {"quantity": "the energy of the whole removal from this site by that reagent, in eV", "methods_and_checks": ["A model of a step in thermal atomic layer etching. Materials and reagents are varied systematically, so this pair needn't be a known or workable etch. Each value is the energy of its equation's right side less the left, so a large positive one is a very unfavourable step. What isn't in square brackets is a gas. Each gas is the one written molecule, though some would condense or form dimers, as those of Al and Ga do strongly. Plane-wave PAW DFT, with no zero-point terms. Learned potentials proposed the structures, r²SCAN+rVV10 converged them, and any other method is a single point on those. RPBE has no dispersion term, so can put a state that dispersion binds, as it does a large adsorbed molecule, far too high. This sort missed our check against the temperatures at which chlorosilanes and TiCl₄ begin to etch fluoride powders, which tests only an order. Over 17 cases, the energy of an atom's whole removal from one flat face in r²SCAN+rVV10 put 28 of 38 like pairs (74%) in the measured order, where the mark was 75% and chance gives 50%. Those cases rest on seven slabs, and no other ligand or sort of surface was tested. With two or more ligands on the atom, one search alone can miss a far lower form. "], "members": [{"member": "CaF₂(111)", "note": "[surface] + 2 Zn(C₂H₅)₂ → [vacancy] + Ca(C₂H₅)₂ + 2 ZnF(C₂H₅).", "r²SCAN+rVV10": 9.71, "HSE06-D3(BJ)": 9.65, "rev-vdW-DF2": 9.09, "RPBE": 7.95, "ωB97M-V": 9.87}, {"member": "CdF₂(111)", "note": "[surface] + 2 Zn(C₂H₅)₂ → [vacancy] + Cd(C₂H₅)₂ + 2 ZnF(C₂H₅).", "HSE06-D3(BJ)": 3.26, "rev-vdW-DF2": 2.81, "RPBE": 1.55, "ωB97M-V": 3.83}, {"member": "GaF₃(01-12) at its fivefold site", "note": "[surface] + 2 Zn(C₂H₅)₂ → [vacancy] + GaF(C₂H₅)₂ + 2 ZnF(C₂H₅). In r²SCAN+rVV10 the vacancy can heal by 1.1 eV.", "r²SCAN+rVV10": 3.87, "HSE06-D3(BJ)": 3.35, "rev-vdW-DF2": 2.78, "RPBE": 1.41, "ωB97M-V": 3.65}, {"member": "GaF₃(01-12) at its sixfold site", "note": "[surface] + 2 Zn(C₂H₅)₂ → [vacancy] + GaF(C₂H₅)₂ + 2 ZnF(C₂H₅). In r²SCAN+rVV10 the vacancy can heal by 1.0 eV.", "r²SCAN+rVV10": 3.78, "HSE06-D3(BJ)": 3.23, "rev-vdW-DF2": 2.67, "RPBE": 1.19, "ωB97M-V": 3.49}, {"member": "GaF₃(01-12) with one added GaF₃ unit", "note": "[surface] + 2 Zn(C₂H₅)₂ → [vacancy] + GaF(C₂H₅)₂ + 2 ZnF(C₂H₅).", "r²SCAN+rVV10": 2.12, "HSE06-D3(BJ)": 1.61, "rev-vdW-DF2": 1.21, "RPBE": 0.07, "ωB97M-V": 1.91}, {"member": "HfF₄(-111)", "note": "[surface] + 2 Zn(C₂H₅)₂ → [vacancy] + HfF₂(C₂H₅)₂ + 2 ZnF(C₂H₅). This slab ends otherwise than ZrF₄'s of the same face, with two terminal F on the site for one, so their difference isn't the element's.", "r²SCAN+rVV10": 5.18, "HSE06-D3(BJ)": 4.98, "rev-vdW-DF2": 4.53, "RPBE": 3.42, "ωB97M-V": 5.17}, {"member": "HfF₄(100)", "note": "[surface] + 2 Zn(C₂H₅)₂ → [vacancy] + HfF₂(C₂H₅)₂ + 2 ZnF(C₂H₅).", "r²SCAN+rVV10": 5.87, "HSE06-D3(BJ)": 5.41, "rev-vdW-DF2": 4.87, "RPBE": 3.07, "ωB97M-V": 5.91}, {"member": "HfF₄(100) with one added HfF₄ unit", "note": "[surface] + 2 Zn(C₂H₅)₂ → [vacancy] + HfF₂(C₂H₅)₂ + 2 ZnF(C₂H₅). It starts from a rebuilt surface, 0.09 eV below the prepared one in r²SCAN+rVV10, in which the Hf atom has 6 F as neighbours. HSE06-D3(BJ), rev-vdW-DF2 and above all RPBE put the prepared surface below the rebuilt one, which shifts their values wherever only one side is rebuilt.", "r²SCAN+rVV10": 4.43, "HSE06-D3(BJ)": 3.79, "rev-vdW-DF2": 3.45, "ωB97M-V": 4.49}, {"member": "InF₃(01-12)", "note": "[surface] + 2 Zn(C₂H₅)₂ → [vacancy] + InF(C₂H₅)₂ + 2 ZnF(C₂H₅).", "r²SCAN+rVV10": 3.66, "HSE06-D3(BJ)": 3.19, "rev-vdW-DF2": 2.59, "RPBE": 1.41, "ωB97M-V": 3.49}, {"member": "LaF₃(0001)", "note": "[surface] + 2 Zn(C₂H₅)₂ → [vacancy] + LaF(C₂H₅)₂ + 2 ZnF(C₂H₅).", "r²SCAN+rVV10": 9.24, "HSE06-D3(BJ)": 8.8, "rev-vdW-DF2": 8.3, "RPBE": 6.1, "ωB97M-V": 9.55}, {"member": "MgF₂(110)", "note": "[surface] + 2 Zn(C₂H₅)₂ → [vacancy] + Mg(C₂H₅)₂ + 2 ZnF(C₂H₅). In r²SCAN+rVV10 the vacancy can heal by 1.0 eV.", "r²SCAN+rVV10": 8.2, "HSE06-D3(BJ)": 7.86, "rev-vdW-DF2": 7.32, "RPBE": 6.19, "ωB97M-V": 7.9}, {"member": "NiF₂(110)", "note": "[surface] + 2 Zn(C₂H₅)₂ → [vacancy] + Ni(C₂H₅)₂ + 2 ZnF(C₂H₅). The Ni ion's spin changes, on which methods differ much. In r²SCAN+rVV10 the vacancy can heal by 0.9 eV. HSE06-D3(BJ) and rev-vdW-DF2 are less sure here. Its own record lists a doubt.", "r²SCAN+rVV10": 4.7, "HSE06-D3(BJ)": 4.8, "rev-vdW-DF2": 2.69, "RPBE": 1.78, "ωB97M-V": 5.26}, {"member": "ScF₃(100) at its fivefold site", "note": "[surface] + 2 Zn(C₂H₅)₂ → [vacancy] + ScF(C₂H₅)₂ + 2 ZnF(C₂H₅). In r²SCAN+rVV10 the vacancy can heal by 0.5 eV. Its own record lists a doubt.", "r²SCAN+rVV10": 7.65, "HSE06-D3(BJ)": 8.19, "rev-vdW-DF2": 7.41, "RPBE": 7.31, "ωB97M-V": 7.81}, {"member": "SnF₄(001)", "note": "[surface] + 2 Zn(C₂H₅)₂ → [vacancy] + SnF₂(C₂H₅)₂ + 2 ZnF(C₂H₅).", "r²SCAN+rVV10": 3.01, "HSE06-D3(BJ)": 2.43, "rev-vdW-DF2": 1.64, "RPBE": 0.0, "ωB97M-V": 2.7}, {"member": "SrF₂(111)", "note": "[surface] + 2 Zn(C₂H₅)₂ → [vacancy] + Sr(C₂H₅)₂ + 2 ZnF(C₂H₅).", "r²SCAN+rVV10": 9.95, "HSE06-D3(BJ)": 9.85, "rev-vdW-DF2": 9.36, "RPBE": 8.25, "ωB97M-V": 10.11}, {"member": "ZnF₂(110)", "note": "[surface] + Zn(C₂H₅)₂ → [vacancy] + 2 ZnF(C₂H₅). In r²SCAN+rVV10 the vacancy can heal by 0.7 eV.", "r²SCAN+rVV10": 3.42, "HSE06-D3(BJ)": 3.03, "rev-vdW-DF2": 2.46, "RPBE": 1.22, "ωB97M-V": 3.29}, {"member": "amorphous AlF₃", "note": "[surface] + 2 Zn(C₂H₅)₂ → [vacancy] + AlF(C₂H₅)₂ + 2 ZnF(C₂H₅). Its own record lists a doubt.", "r²SCAN+rVV10": 5.76, "HSE06-D3(BJ)": 5.24, "rev-vdW-DF2": 4.96, "RPBE": 3.66, "ωB97M-V": 5.55}, {"member": "amorphous AlOF", "note": "[surface] + 2 Zn(C₂H₅)₂ → [vacancy] + AlF(C₂H₅)₂ + 2 ZnF(C₂H₅). It starts from a rebuilt surface, 0.21 eV below the prepared one in r²SCAN+rVV10, in which the Al atom has 4 F and 2 O as neighbours. An O and an F have also traded sites about 5 Å from that atom, which gives 0.05 eV of that gain. Around the vacancy, 1 of the surface's own O has changed site. That state's energy includes this, on which the methods can differ much. In r²SCAN+rVV10 the vacancy can heal by 0.8 eV. Its own record lists a doubt.", "r²SCAN+rVV10": 6.94, "HSE06-D3(BJ)": 6.55, "rev-vdW-DF2": 5.87, "RPBE": 4.02, "ωB97M-V": 6.76}, {"member": "amorphous Al₂O₃ with 7.2 F per nm²", "note": "[surface] + 2 Zn(C₂H₅)₂ → [vacancy] + AlF(C₂H₅)₂ + 2 ZnF(C₂H₅). The whole face can rebuild to a lower form. Its own record lists a doubt.", "r²SCAN+rVV10": 4.69, "HSE06-D3(BJ)": 4.52, "RPBE": 2.98, "ωB97M-V": 4.51}, {"member": "amorphous GaF₃", "note": "[surface] + 2 Zn(C₂H₅)₂ → [vacancy] + GaF(C₂H₅)₂ + 2 ZnF(C₂H₅). In r²SCAN+rVV10 the vacancy can heal by 0.1 eV. Its own record lists a doubt.", "r²SCAN+rVV10": 2.22, "HSE06-D3(BJ)": 1.9, "rev-vdW-DF2": 1.5, "RPBE": 0.82, "ωB97M-V": 2.09}, {"member": "amorphous HfF₄", "note": "[surface] + 2 Zn(C₂H₅)₂ → [vacancy] + HfF₂(C₂H₅)₂ + 2 ZnF(C₂H₅). Its own record lists a doubt.", "r²SCAN+rVV10": 5.21, "HSE06-D3(BJ)": 4.91, "rev-vdW-DF2": 4.41, "RPBE": 2.97, "ωB97M-V": 5.27}, {"member": "amorphous HfOF₂", "note": "[surface] + 2 Zn(C₂H₅)₂ → [vacancy] + HfF₂(C₂H₅)₂ + 2 ZnF(C₂H₅). It starts from a rebuilt surface, 0.24 eV below the prepared one in r²SCAN+rVV10, in which the Hf atom has moved 2.1 Å and has 6 F and 1 O as neighbours. Its own record lists a doubt.", "r²SCAN+rVV10": 5.41, "HSE06-D3(BJ)": 4.83, "rev-vdW-DF2": 4.43, "ωB97M-V": 5.51}, {"member": "amorphous HfO₂ with 6.7 F per nm²", "note": "[surface] + 2 Zn(C₂H₅)₂ → [vacancy] + HfF₂(C₂H₅)₂ + 2 ZnF(C₂H₅). It starts from a rebuilt surface, 0.21 eV below the prepared one in r²SCAN+rVV10, in which the Hf atom has 5 F and 1 O as neighbours. An O and an F beside that atom have traded sites. Around the vacancy, 1 of the surface's own O has changed site. That state's energy includes this, on which the methods can differ much. The whole face can rebuild to a lower form. Its own record lists a doubt.", "r²SCAN+rVV10": 6.75, "HSE06-D3(BJ)": 6.45, "rev-vdW-DF2": 5.81, "RPBE": 4.23, "ωB97M-V": 6.88}, {"member": "amorphous ZrF₄", "note": "[surface] + 2 Zn(C₂H₅)₂ → [vacancy] + ZrF₂(C₂H₅)₂ + 2 ZnF(C₂H₅). Its own record lists a doubt.", "r²SCAN+rVV10": 5.31, "HSE06-D3(BJ)": 5.09, "rev-vdW-DF2": 4.76, "ωB97M-V": 5.38}, {"member": "fluorinated bixbyite In₂O₃(111), with 3.4 F per nm²", "note": "[surface] + 2 Zn(C₂H₅)₂ → [vacancy] + InF(C₂H₅)₂ + 2 ZnF(C₂H₅).", "r²SCAN+rVV10": 5.46, "HSE06-D3(BJ)": 4.95, "rev-vdW-DF2": 4.29, "RPBE": 2.79, "ωB97M-V": 5.49}, {"member": "fluorinated monoclinic HfO₂(-111), with 18.3 F per nm²", "note": "[surface] + 2 Zn(C₂H₅)₂ → [vacancy] + HfF₂(C₂H₅)₂ + 2 ZnF(C₂H₅). It starts from a rebuilt surface, 1.19 eV below the prepared one in r²SCAN+rVV10, in which the Hf atom has already come out onto the surface, 6.3 Å from its site, and has 6 F as neighbours. An O and an F have also traded sites 8 Å from that atom, which gives 0.2 eV of that gain. The whole face can rebuild to a lower form. Its own record lists a doubt.", "r²SCAN+rVV10": 5.0, "HSE06-D3(BJ)": 4.77, "rev-vdW-DF2": 4.37, "RPBE": 3.29, "ωB97M-V": 5.09}, {"member": "fluorinated monoclinic ZrO₂(-111), with 18.0 F per nm²", "note": "[surface] + 2 Zn(C₂H₅)₂ → [vacancy] + ZrF₂(C₂H₅)₂ + 2 ZnF(C₂H₅). It starts from a rebuilt surface, 0.85 eV below the prepared one in r²SCAN+rVV10, in which the Zr atom has already come out onto the surface, 6.4 Å from its site, and has 6 F as neighbours. An O and an F have also traded sites 8 Å from that atom, which gives 0.2 eV of that gain. The whole face can rebuild to a lower form. Its own record lists a doubt.", "r²SCAN+rVV10": 4.99, "HSE06-D3(BJ)": 4.82, "rev-vdW-DF2": 4.46, "RPBE": 3.42, "ωB97M-V": 5.11}, {"member": "fluorinated rutile SnO₂(110), with 9.3 F per nm²", "note": "[surface] + 2 Zn(C₂H₅)₂ → [vacancy] + SnF₂(C₂H₅)₂ + 2 ZnF(C₂H₅). Its own record lists a doubt.", "r²SCAN+rVV10": 4.4, "HSE06-D3(BJ)": 4.12, "rev-vdW-DF2": 3.05, "RPBE": 1.2, "ωB97M-V": 4.39}, {"member": "fluorinated wurtzite ZnO(10-10), with 11.9 F per nm²", "note": "[surface] + Zn(C₂H₅)₂ → [vacancy] + 2 ZnF(C₂H₅). Around the vacancy, 1 of the surface's own O has changed site. That state's energy includes this, on which the methods can differ much. The whole face can rebuild to a lower form.", "r²SCAN+rVV10": 2.16, "HSE06-D3(BJ)": 2.03, "rev-vdW-DF2": 1.58, "RPBE": 0.8, "ωB97M-V": 2.12}, {"member": "fluorinated α-Al₂O₃(0001), with 10.2 F per nm²", "note": "[surface] + 2 Zn(C₂H₅)₂ → [vacancy] + AlF(C₂H₅)₂ + 2 ZnF(C₂H₅). It starts from a rebuilt surface, 0.97 eV below the prepared one in r²SCAN+rVV10, in which the Al atom has moved 5.5 Å and has 3 F and 3 O as neighbours. Its own record lists a doubt.", "r²SCAN+rVV10": 5.83, "HSE06-D3(BJ)": 5.6, "rev-vdW-DF2": 5.17, "RPBE": 4.09, "ωB97M-V": 5.66}, {"member": "fluorinated α-Al₂O₃(0001), with 15.3 F per nm²", "note": "[surface] + 2 Zn(C₂H₅)₂ → [vacancy] + AlF(C₂H₅)₂ + 2 ZnF(C₂H₅). Its own record lists a doubt.", "r²SCAN+rVV10": 6.23, "HSE06-D3(BJ)": 5.91, "rev-vdW-DF2": 5.29, "RPBE": 3.68, "ωB97M-V": 6.02}, {"member": "fluorinated β-Ga₂O₃(010), with 11.6 F per nm²", "note": "[surface] + 2 Zn(C₂H₅)₂ → [vacancy] + GaF(C₂H₅)₂ + 2 ZnF(C₂H₅). In r²SCAN+rVV10 the vacancy can heal by 1.2 eV. The whole face can rebuild to a lower form.", "r²SCAN+rVV10": 4.09, "HSE06-D3(BJ)": 3.47, "rev-vdW-DF2": 3.03, "RPBE": 1.34, "ωB97M-V": 4.01}, {"member": "α-AlF₃(01-12) at its fivefold site", "note": "[surface] + 2 Zn(C₂H₅)₂ → [vacancy] + AlF(C₂H₅)₂ + 2 ZnF(C₂H₅). In r²SCAN+rVV10 the vacancy can heal by 0.7 eV.", "r²SCAN+rVV10": 7.07, "HSE06-D3(BJ)": 6.54, "rev-vdW-DF2": 6.04, "RPBE": 4.47, "ωB97M-V": 6.82}, {"member": "α-AlF₃(01-12) at its sixfold site", "note": "[surface] + 2 Zn(C₂H₅)₂ → [vacancy] + AlF(C₂H₅)₂ + 2 ZnF(C₂H₅). In r²SCAN+rVV10 the vacancy can heal by 0.8 eV.", "r²SCAN+rVV10": 7.13, "HSE06-D3(BJ)": 6.61, "rev-vdW-DF2": 6.09, "RPBE": 4.55, "ωB97M-V": 6.88}, {"member": "α-AlF₃(01-12) with one added AlF₃ unit", "note": "[surface] + 2 Zn(C₂H₅)₂ → [vacancy] + AlF(C₂H₅)₂ + 2 ZnF(C₂H₅).", "r²SCAN+rVV10": 4.88, "HSE06-D3(BJ)": 4.5, "rev-vdW-DF2": 4.13, "RPBE": 3.05, "ωB97M-V": 4.67}, {"member": "α-AlF₃(11-20)", "note": "[surface] + 2 Zn(C₂H₅)₂ → [vacancy] + AlF(C₂H₅)₂ + 2 ZnF(C₂H₅). In r²SCAN+rVV10 the vacancy can heal by 0.9 eV.", "r²SCAN+rVV10": 5.65, "HSE06-D3(BJ)": 5.22, "rev-vdW-DF2": 4.8, "RPBE": 3.47, "ωB97M-V": 5.41}, {"member": "β-PbF₂(111)", "note": "[surface] + 2 Zn(C₂H₅)₂ → [vacancy] + Pb(C₂H₅)₂ + 2 ZnF(C₂H₅). With a first anionic ligand this site rebuilds locally, which in three cases gained only 0.1 to 0.2 eV in r²SCAN+rVV10. The other methods probably differ mostly over that, and not over the exchange. The vacancy rebuilds likewise. The whole face can rebuild to a lower form. Its own record lists a doubt.", "r²SCAN+rVV10": 3.41, "HSE06-D3(BJ)": 3.67, "rev-vdW-DF2": 3.92, "RPBE": 3.67, "ωB97M-V": 3.4}, {"member": "β-ZrF₄(-111)", "note": "[surface] + 2 Zn(C₂H₅)₂ → [vacancy] + ZrF₂(C₂H₅)₂ + 2 ZnF(C₂H₅).", "r²SCAN+rVV10": 5.08, "HSE06-D3(BJ)": 4.77, "rev-vdW-DF2": 4.39, "RPBE": 3.05, "ωB97M-V": 5.15}, {"member": "β-ZrF₄(100)", "note": "[surface] + 2 Zn(C₂H₅)₂ → [vacancy] + ZrF₂(C₂H₅)₂ + 2 ZnF(C₂H₅).", "r²SCAN+rVV10": 5.78, "HSE06-D3(BJ)": 5.45, "rev-vdW-DF2": 4.93, "RPBE": 3.18, "ωB97M-V": 5.89}, {"member": "β-ZrF₄(100) with one added ZrF₄ unit", "note": "[surface] + 2 Zn(C₂H₅)₂ → [vacancy] + ZrF₂(C₂H₅)₂ + 2 ZnF(C₂H₅). It starts from a rebuilt surface, 0.06 eV below the prepared one in r²SCAN+rVV10, in which the Zr atom has 6 F as neighbours. HSE06-D3(BJ), rev-vdW-DF2 and above all RPBE put the prepared surface below the rebuilt one, which shifts their values wherever only one side is rebuilt.", "r²SCAN+rVV10": 4.43, "HSE06-D3(BJ)": 3.89, "rev-vdW-DF2": 3.58, "ωB97M-V": 4.52}]}]}